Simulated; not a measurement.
{"series": "XPS shifts: single H atoms in oxygen vacancies in amorphous In–Ga–Zn oxide (In:Ga:Zn = 1:4:1)", "what_changes": "the site", "about": "These values are gathered from the members' own records, and the series may have further members that aren't given here. A pair of members is compared in the methods that have both. The methods disagree on it if two put it in opposite orders, each by more than any stated margin, and it's otherwise too close to tell if one is within that margin. Signs are counted likewise. A percentage is null where the mean size is within the margin. Agreement between methods doesn't show that they're right.", "quantities": [{"quantity": "the change from the perfect film in the mean initial-state shift of the O within 4 Å of the defect at charge −1 (with two electrons trapped on metals), in eV", "methods_and_checks": ["Plane-wave PAW DFT in VASP 6.6.1, with the potentials In_d, Ga_d_GW, Zn, O and H, at 450 eV, in a periodic amorphous cell of about 72 metal atoms, made self-consistent at the one k-point (¼, ¼, ¼). Each run begins with a rough one in PBEsol, which in a charged cell gives a BRMIX warning, as it starts from neutral atoms. Every run is a single point at a structure that r²SCAN relaxed in our DFT code, in a cell that a learned potential had quenched. A defect's structure is a minimum from a search about one site. It needn't be the lowest there, nor its charge the stable one. The cell has one defect for about 100 O, and a uniform background cancels any charge. Its O are matched to the perfect film's by the least movement, which also names any vacant site, and a distance from the defect is from the nearest of that site and its H. r²SCAN and LAK are meta-GGAs, and HSE06 is a screened hybrid. A shift is a core electron's binding energy, as XPS sees it, less its element's mean in the perfect cell. An initial-state shift has no hole, and is that of the depth of r²SCAN's 1s level, for the metals too. A shift with the hole comes from the cost in total energy of taking an electron from one atom's O 1s, In 3d, Ga 2p or Zn 2p shell and out of the cell, while the valence electrons relax, without spin, and the atoms and the other core electrons are held. That cost less the 1s level's depth is set against its mean over eight O, or two atoms of that metal, drawn at random from the perfect cell, and the difference is added to the initial-state shift. A defect's cell is aligned with the perfect one on the levels of the half of the atoms that lie furthest from the defect. The atoms described are any hydroxyl's O, the nearest metal to any H on metal and, where electrons are trapped, the nearby metal or pair of metals whose spheres gain most s electrons in r²SCAN. Beside an H, those must also match the metals that hold the electrons in our DFT code. If that leaves no O or no metal, the most changed one is added, which is that within 4 Å whose 1s level the defect moves most, up or down. In, Ga and Zn count as bonded to O within 2.65, 2.35 and 2.5 Å, and to H within 2.45, 2.2 and 2.25, and H to O within 1.3. An initial-state shift can have the wrong sign beside a defect: in our first 450 or so defects, r²SCAN's hole added 0.4 to 1.0 eV at a hydroxyl, and took 0.3 to 1.0 eV from a metal with trapped electrons, 0.2 ± 0.1 from a hydride's metal and 0.1 ± 0.2 from an O beside a vacancy. Beside a charged defect that was alone, with no free carriers, the shifts would be roughly 0.2 eV higher for each positive charge and lower for each negative one, which can be 100% of them, and that isn't added. The few drawn atoms leave the zero of the shifts with a hole unsure by about 0.04 eV, or 8% of a shift of 0.5 eV. In five defects' cells, a cutoff of 600 eV or four k-points moved r²SCAN's shifts by at most 0.01 eV, or 2% of their mean size. Between gases, such shifts were within about 5% of those of PySCF with all electrons, though each metal had only two or three gases. No larger cell was tried, and no second code has repeated a film. Against hydroxyls' measured O 1s shifts in eight crystalline hydroxides and oxyhydroxides, r²SCAN's were 14% (0.16 eV) off on average, mostly too small, which passes our bar of 25%. LAK's and HSE06's were 12% off. In amorphous InGaZnO₄, ZnGa₂O₄ and ZnAl₂O₄, seven separations of O 1s from a metal's line, less the same in that metal's own oxide, were 92% (0.23 eV) off in r²SCAN, which misses that bar, though the sources themselves scatter by 0.1 to 0.3 eV. The shifts of metal–metal bonds in GaSe and InSe had the right sign and were 33% too small, but are too few for a test. No shift at a vacancy or a hydride was checked."], "members": [{"member": "cell 1, site 158", "note": "Its form lies over another that a wider search found at its site. Its form is of a sort that in HSE06 is almost never as stable as charge +1, except in Ga-rich films with no In.", "r²SCAN": -0.05}, {"member": "cell 1, site 78", "note": "Its form is of a sort that in HSE06 is almost never as stable as charge +1, except in Ga-rich films with no In.", "r²SCAN": -0.13}, {"member": "cell 1, site 95", "note": "Its form lies over another that a wider search found at its site. Its form is of a sort that in HSE06 is almost never as stable as charge +1, except in Ga-rich films with no In.", "r²SCAN": -0.22}, {"member": "cell 2, site 112", "note": "Its form leaves a lasting rearrangement of the film. Its form is of a sort that in HSE06 is almost never as stable as charge +1, except in Ga-rich films with no In.", "r²SCAN": 0.04}, {"member": "cell 2, site 164", "note": "Its form is shallow in r²SCAN, and may ionise in a larger cell. Its form is of a sort that in HSE06 is almost never as stable as charge +1, except in Ga-rich films with no In.", "r²SCAN": -0.19}, {"member": "cell 2, site 75", "note": "Its form is of a sort that in HSE06 is almost never as stable as charge +1, except in Ga-rich films with no In.", "r²SCAN": -0.22}, {"member": "cell 3, site 107", "note": "Its form is of a sort that in HSE06 is almost never as stable as charge +1, except in Ga-rich films with no In.", "r²SCAN": -0.11}, {"member": "cell 3, site 129", "note": "Its form is of a sort that in HSE06 is almost never as stable as charge +1, except in Ga-rich films with no In.", "r²SCAN": -0.07}, {"member": "cell 3, site 134", "note": "Its form is shallow in r²SCAN, and may ionise in a larger cell. Its form lies over another that a wider search found at its site. Its form is of a sort that in HSE06 is almost never as stable as charge +1, except in Ga-rich films with no In.", "r²SCAN": 0.01}, {"member": "cell 4, site 108", "note": "Its form is of a sort that in HSE06 is almost never as stable as charge +1, except in Ga-rich films with no In.", "r²SCAN": 0.03}, {"member": "cell 4, site 112", "note": "Its form is of a sort that in HSE06 is almost never as stable as charge +1, except in Ga-rich films with no In.", "r²SCAN": -0.15}, {"member": "cell 4, site 149", "note": "Its form leaves a lasting rearrangement of the film. Its form is of a sort that in HSE06 is almost never as stable as charge +1, except in Ga-rich films with no In.", "r²SCAN": -0.05}, {"member": "cell 5, site 133", "note": "Its form is shallow in r²SCAN, and may ionise in a larger cell. Its form lies over another that a wider search found at its site. Its form is of a sort that in HSE06 is almost never as stable as charge +1, except in Ga-rich films with no In.", "r²SCAN": -0.15}, {"member": "cell 5, site 136", "note": "Its form lies over another that a wider search found at its site. Its form is of a sort that in HSE06 is almost never as stable as charge +1, except in Ga-rich films with no In.", "r²SCAN": -0.09}, {"member": "cell 5, site 85", "note": "Its form lies over another that a wider search found at its site. Its form is of a sort that in HSE06 is almost never as stable as charge +1, except in Ga-rich films with no In.", "r²SCAN": -0.06}, {"member": "cell 6, site 131", "note": "Its form is shallow in r²SCAN, and may ionise in a larger cell. Its form leaves a lasting rearrangement of the film. Its form is of a sort that in HSE06 is almost never as stable as charge +1, except in Ga-rich films with no In.", "r²SCAN": -0.07}, {"member": "cell 6, site 136", "note": "Its form is of a sort that in HSE06 is almost never as stable as charge +1, except in Ga-rich films with no In.", "r²SCAN": -0.13}, {"member": "cell 6, site 145", "note": "Its form lies over another that a wider search found at its site. Its form is of a sort that in HSE06 is almost never as stable as charge +1, except in Ga-rich films with no In.", "r²SCAN": 0.0}, {"member": "cell 6, site 145, from a later search", "note": "Its form is of a sort that in HSE06 is almost never as stable as charge +1, except in Ga-rich films with no In.", "r²SCAN": -0.16}, {"member": "cell 7, site 161", "note": "Its form leaves a lasting rearrangement of the film. Its form lies over another that a wider search found at its site. Its form is of a sort that in HSE06 is almost never as stable as charge +1, except in Ga-rich films with no In.", "r²SCAN": 0.04}, {"member": "cell 7, site 170", "note": "Its form lies over another that a wider search found at its site. Its form is of a sort that in HSE06 is almost never as stable as charge +1, except in Ga-rich films with no In.", "r²SCAN": -0.14}, {"member": "cell 7, site 89", "note": "Its form lies over another that a wider search found at its site. Its form is of a sort that in HSE06 is almost never as stable as charge +1, except in Ga-rich films with no In.", "r²SCAN": -0.15}, {"member": "cell 8, site 169", "note": "Its form is shallow in r²SCAN, and may ionise in a larger cell. Its form lies over another that a wider search found at its site. Its form is of a sort that in HSE06 is almost never as stable as charge +1, except in Ga-rich films with no In.", "r²SCAN": -0.11}, {"member": "cell 8, site 73", "note": "Its form is shallow in r²SCAN, and may ionise in a larger cell. Its form lies over another that a wider search found at its site. Its form is of a sort that in HSE06 is almost never as stable as charge +1, except in Ga-rich films with no In.", "r²SCAN": 0.0}, {"member": "cell 8, site 73, from a later search", "note": "Its form is of a sort that in HSE06 is almost never as stable as charge +1, except in Ga-rich films with no In.", "r²SCAN": -0.12}, {"member": "cell 8, site 91", "note": "Its form lies over another that a wider search found at its site. Its form is of a sort that in HSE06 is almost never as stable as charge +1, except in Ga-rich films with no In.", "r²SCAN": 0.06}]}, {"quantity": "the change from the perfect film in the number of the cell's O with an initial-state shift of over +0.8 eV at charge −1 (with two electrons trapped on metals)", "methods_and_checks": ["Plane-wave PAW DFT in VASP 6.6.1, with the potentials In_d, Ga_d_GW, Zn, O and H, at 450 eV, in a periodic amorphous cell of about 72 metal atoms, made self-consistent at the one k-point (¼, ¼, ¼). Each run begins with a rough one in PBEsol, which in a charged cell gives a BRMIX warning, as it starts from neutral atoms. Every run is a single point at a structure that r²SCAN relaxed in our DFT code, in a cell that a learned potential had quenched. A defect's structure is a minimum from a search about one site. It needn't be the lowest there, nor its charge the stable one. The cell has one defect for about 100 O, and a uniform background cancels any charge. Its O are matched to the perfect film's by the least movement, which also names any vacant site, and a distance from the defect is from the nearest of that site and its H. r²SCAN and LAK are meta-GGAs, and HSE06 is a screened hybrid. A shift is a core electron's binding energy, as XPS sees it, less its element's mean in the perfect cell. An initial-state shift has no hole, and is that of the depth of r²SCAN's 1s level, for the metals too. A shift with the hole comes from the cost in total energy of taking an electron from one atom's O 1s, In 3d, Ga 2p or Zn 2p shell and out of the cell, while the valence electrons relax, without spin, and the atoms and the other core electrons are held. That cost less the 1s level's depth is set against its mean over eight O, or two atoms of that metal, drawn at random from the perfect cell, and the difference is added to the initial-state shift. A defect's cell is aligned with the perfect one on the levels of the half of the atoms that lie furthest from the defect. The atoms described are any hydroxyl's O, the nearest metal to any H on metal and, where electrons are trapped, the nearby metal or pair of metals whose spheres gain most s electrons in r²SCAN. Beside an H, those must also match the metals that hold the electrons in our DFT code. If that leaves no O or no metal, the most changed one is added, which is that within 4 Å whose 1s level the defect moves most, up or down. In, Ga and Zn count as bonded to O within 2.65, 2.35 and 2.5 Å, and to H within 2.45, 2.2 and 2.25, and H to O within 1.3. An initial-state shift can have the wrong sign beside a defect: in our first 450 or so defects, r²SCAN's hole added 0.4 to 1.0 eV at a hydroxyl, and took 0.3 to 1.0 eV from a metal with trapped electrons, 0.2 ± 0.1 from a hydride's metal and 0.1 ± 0.2 from an O beside a vacancy. Beside a charged defect that was alone, with no free carriers, the shifts would be roughly 0.2 eV higher for each positive charge and lower for each negative one, which can be 100% of them, and that isn't added. The few drawn atoms leave the zero of the shifts with a hole unsure by about 0.04 eV, or 8% of a shift of 0.5 eV. In five defects' cells, a cutoff of 600 eV or four k-points moved r²SCAN's shifts by at most 0.01 eV, or 2% of their mean size. Between gases, such shifts were within about 5% of those of PySCF with all electrons, though each metal had only two or three gases. No larger cell was tried, and no second code has repeated a film. Against hydroxyls' measured O 1s shifts in eight crystalline hydroxides and oxyhydroxides, r²SCAN's were 14% (0.16 eV) off on average, mostly too small, which passes our bar of 25%. LAK's and HSE06's were 12% off. In amorphous InGaZnO₄, ZnGa₂O₄ and ZnAl₂O₄, seven separations of O 1s from a metal's line, less the same in that metal's own oxide, were 92% (0.23 eV) off in r²SCAN, which misses that bar, though the sources themselves scatter by 0.1 to 0.3 eV. The shifts of metal–metal bonds in GaSe and InSe had the right sign and were 33% too small, but are too few for a test. No shift at a vacancy or a hydride was checked."], "members": [{"member": "cell 1, site 158", "note": "Its form lies over another that a wider search found at its site. Its form is of a sort that in HSE06 is almost never as stable as charge +1, except in Ga-rich films with no In.", "r²SCAN": 0.0}, {"member": "cell 1, site 78", "note": "Its form is of a sort that in HSE06 is almost never as stable as charge +1, except in Ga-rich films with no In.", "r²SCAN": -1.0}, {"member": "cell 1, site 95", "note": "Its form lies over another that a wider search found at its site. Its form is of a sort that in HSE06 is almost never as stable as charge +1, except in Ga-rich films with no In.", "r²SCAN": 0.0}, {"member": "cell 2, site 112", "note": "Its form leaves a lasting rearrangement of the film. Its form is of a sort that in HSE06 is almost never as stable as charge +1, except in Ga-rich films with no In.", "r²SCAN": 4.0}, {"member": "cell 2, site 164", "note": "Its form is shallow in r²SCAN, and may ionise in a larger cell. Its form is of a sort that in HSE06 is almost never as stable as charge +1, except in Ga-rich films with no In.", "r²SCAN": 0.0}, {"member": "cell 2, site 75", "note": "Its form is of a sort that in HSE06 is almost never as stable as charge +1, except in Ga-rich films with no In.", "r²SCAN": 0.0}, {"member": "cell 3, site 107", "note": "Its form is of a sort that in HSE06 is almost never as stable as charge +1, except in Ga-rich films with no In.", "r²SCAN": 1.0}, {"member": "cell 3, site 129", "note": "Its form is of a sort that in HSE06 is almost never as stable as charge +1, except in Ga-rich films with no In.", "r²SCAN": 0.0}, {"member": "cell 3, site 134", "note": "Its form is shallow in r²SCAN, and may ionise in a larger cell. Its form lies over another that a wider search found at its site. Its form is of a sort that in HSE06 is almost never as stable as charge +1, except in Ga-rich films with no In.", "r²SCAN": 1.0}, {"member": "cell 4, site 108", "note": "Its form is of a sort that in HSE06 is almost never as stable as charge +1, except in Ga-rich films with no In.", "r²SCAN": -3.0}, {"member": "cell 4, site 112", "note": "Its form is of a sort that in HSE06 is almost never as stable as charge +1, except in Ga-rich films with no In.", "r²SCAN": 0.0}, {"member": "cell 4, site 149", "note": "Its form leaves a lasting rearrangement of the film. Its form is of a sort that in HSE06 is almost never as stable as charge +1, except in Ga-rich films with no In.", "r²SCAN": -1.0}, {"member": "cell 5, site 133", "note": "Its form is shallow in r²SCAN, and may ionise in a larger cell. Its form lies over another that a wider search found at its site. Its form is of a sort that in HSE06 is almost never as stable as charge +1, except in Ga-rich films with no In.", "r²SCAN": -1.0}, {"member": "cell 5, site 136", "note": "Its form lies over another that a wider search found at its site. Its form is of a sort that in HSE06 is almost never as stable as charge +1, except in Ga-rich films with no In.", "r²SCAN": 0.0}, {"member": "cell 5, site 85", "note": "Its form lies over another that a wider search found at its site. Its form is of a sort that in HSE06 is almost never as stable as charge +1, except in Ga-rich films with no In.", "r²SCAN": -1.0}, {"member": "cell 6, site 131", "note": "Its form is shallow in r²SCAN, and may ionise in a larger cell. Its form leaves a lasting rearrangement of the film. Its form is of a sort that in HSE06 is almost never as stable as charge +1, except in Ga-rich films with no In.", "r²SCAN": 0.0}, {"member": "cell 6, site 136", "note": "Its form is of a sort that in HSE06 is almost never as stable as charge +1, except in Ga-rich films with no In.", "r²SCAN": -1.0}, {"member": "cell 6, site 145", "note": "Its form lies over another that a wider search found at its site. Its form is of a sort that in HSE06 is almost never as stable as charge +1, except in Ga-rich films with no In.", "r²SCAN": 0.0}, {"member": "cell 6, site 145, from a later search", "note": "Its form is of a sort that in HSE06 is almost never as stable as charge +1, except in Ga-rich films with no In.", "r²SCAN": 0.0}, {"member": "cell 7, site 161", "note": "Its form leaves a lasting rearrangement of the film. Its form lies over another that a wider search found at its site. Its form is of a sort that in HSE06 is almost never as stable as charge +1, except in Ga-rich films with no In.", "r²SCAN": 0.0}, {"member": "cell 7, site 170", "note": "Its form lies over another that a wider search found at its site. Its form is of a sort that in HSE06 is almost never as stable as charge +1, except in Ga-rich films with no In.", "r²SCAN": 0.0}, {"member": "cell 7, site 89", "note": "Its form lies over another that a wider search found at its site. Its form is of a sort that in HSE06 is almost never as stable as charge +1, except in Ga-rich films with no In.", "r²SCAN": -1.0}, {"member": "cell 8, site 169", "note": "Its form is shallow in r²SCAN, and may ionise in a larger cell. Its form lies over another that a wider search found at its site. Its form is of a sort that in HSE06 is almost never as stable as charge +1, except in Ga-rich films with no In.", "r²SCAN": 0.0}, {"member": "cell 8, site 73", "note": "Its form is shallow in r²SCAN, and may ionise in a larger cell. Its form lies over another that a wider search found at its site. Its form is of a sort that in HSE06 is almost never as stable as charge +1, except in Ga-rich films with no In.", "r²SCAN": 0.0}, {"member": "cell 8, site 73, from a later search", "note": "Its form is of a sort that in HSE06 is almost never as stable as charge +1, except in Ga-rich films with no In.", "r²SCAN": 1.0}, {"member": "cell 8, site 91", "note": "Its form lies over another that a wider search found at its site. Its form is of a sort that in HSE06 is almost never as stable as charge +1, except in Ga-rich films with no In.", "r²SCAN": 0.0}]}, {"quantity": "the change from the perfect film in the mean initial-state shift of the O within 4 Å of the defect at charge +1, in eV", "methods_and_checks": ["Plane-wave PAW DFT in VASP 6.6.1, with the potentials In_d, Ga_d_GW, Zn, O and H, at 450 eV, in a periodic amorphous cell of about 72 metal atoms, made self-consistent at the one k-point (¼, ¼, ¼). Each run begins with a rough one in PBEsol, which in a charged cell gives a BRMIX warning, as it starts from neutral atoms. Every run is a single point at a structure that r²SCAN relaxed in our DFT code, in a cell that a learned potential had quenched. A defect's structure is a minimum from a search about one site. It needn't be the lowest there, nor its charge the stable one. The cell has one defect for about 100 O, and a uniform background cancels any charge. Its O are matched to the perfect film's by the least movement, which also names any vacant site, and a distance from the defect is from the nearest of that site and its H. r²SCAN and LAK are meta-GGAs, and HSE06 is a screened hybrid. A shift is a core electron's binding energy, as XPS sees it, less its element's mean in the perfect cell. An initial-state shift has no hole, and is that of the depth of r²SCAN's 1s level, for the metals too. A shift with the hole comes from the cost in total energy of taking an electron from one atom's O 1s, In 3d, Ga 2p or Zn 2p shell and out of the cell, while the valence electrons relax, without spin, and the atoms and the other core electrons are held. That cost less the 1s level's depth is set against its mean over eight O, or two atoms of that metal, drawn at random from the perfect cell, and the difference is added to the initial-state shift. A defect's cell is aligned with the perfect one on the levels of the half of the atoms that lie furthest from the defect. The atoms described are any hydroxyl's O, the nearest metal to any H on metal and, where electrons are trapped, the nearby metal or pair of metals whose spheres gain most s electrons in r²SCAN. Beside an H, those must also match the metals that hold the electrons in our DFT code. If that leaves no O or no metal, the most changed one is added, which is that within 4 Å whose 1s level the defect moves most, up or down. In, Ga and Zn count as bonded to O within 2.65, 2.35 and 2.5 Å, and to H within 2.45, 2.2 and 2.25, and H to O within 1.3. An initial-state shift can have the wrong sign beside a defect: in our first 450 or so defects, r²SCAN's hole added 0.4 to 1.0 eV at a hydroxyl, and took 0.3 to 1.0 eV from a metal with trapped electrons, 0.2 ± 0.1 from a hydride's metal and 0.1 ± 0.2 from an O beside a vacancy. Beside a charged defect that was alone, with no free carriers, the shifts would be roughly 0.2 eV higher for each positive charge and lower for each negative one, which can be 100% of them, and that isn't added. The few drawn atoms leave the zero of the shifts with a hole unsure by about 0.04 eV, or 8% of a shift of 0.5 eV. In five defects' cells, a cutoff of 600 eV or four k-points moved r²SCAN's shifts by at most 0.01 eV, or 2% of their mean size. Between gases, such shifts were within about 5% of those of PySCF with all electrons, though each metal had only two or three gases. No larger cell was tried, and no second code has repeated a film. Against hydroxyls' measured O 1s shifts in eight crystalline hydroxides and oxyhydroxides, r²SCAN's were 14% (0.16 eV) off on average, mostly too small, which passes our bar of 25%. LAK's and HSE06's were 12% off. In amorphous InGaZnO₄, ZnGa₂O₄ and ZnAl₂O₄, seven separations of O 1s from a metal's line, less the same in that metal's own oxide, were 92% (0.23 eV) off in r²SCAN, which misses that bar, though the sources themselves scatter by 0.1 to 0.3 eV. The shifts of metal–metal bonds in GaSe and InSe had the right sign and were 33% too small, but are too few for a test. No shift at a vacancy or a hydride was checked."], "members": [{"member": "cell 1, site 158", "r²SCAN": 0.13}, {"member": "cell 1, site 78", "note": "Its form leaves a lasting rearrangement of the film.", "r²SCAN": 0.04}, {"member": "cell 1, site 95", "r²SCAN": 0.18}, {"member": "cell 2, site 112", "r²SCAN": 0.16}, {"member": "cell 2, site 164", "r²SCAN": -0.03}, {"member": "cell 2, site 75", "r²SCAN": 0.22}, {"member": "cell 3, site 107", "r²SCAN": 0.19}, {"member": "cell 3, site 129", "r²SCAN": 0.19}, {"member": "cell 3, site 134", "r²SCAN": 0.05}, {"member": "cell 4, site 108", "r²SCAN": 0.27}, {"member": "cell 4, site 112", "r²SCAN": -0.3}, {"member": "cell 4, site 149", "r²SCAN": 0.2}, {"member": "cell 5, site 133", "r²SCAN": 0.19}, {"member": "cell 5, site 136", "r²SCAN": 0.13}, {"member": "cell 5, site 85", "r²SCAN": 0.14}, {"member": "cell 6, site 131", "r²SCAN": -0.02}, {"member": "cell 6, site 136", "r²SCAN": 0.19}, {"member": "cell 6, site 145", "r²SCAN": 0.27}, {"member": "cell 7, site 161", "r²SCAN": 0.15}, {"member": "cell 7, site 170", "r²SCAN": 0.15}, {"member": "cell 7, site 89", "r²SCAN": 0.12}, {"member": "cell 8, site 169", "r²SCAN": 0.3}, {"member": "cell 8, site 73", "r²SCAN": -0.04}, {"member": "cell 8, site 91", "r²SCAN": 0.22}]}, {"quantity": "the change from the perfect film in the number of the cell's O with an initial-state shift of over +0.8 eV at charge +1", "methods_and_checks": ["Plane-wave PAW DFT in VASP 6.6.1, with the potentials In_d, Ga_d_GW, Zn, O and H, at 450 eV, in a periodic amorphous cell of about 72 metal atoms, made self-consistent at the one k-point (¼, ¼, ¼). Each run begins with a rough one in PBEsol, which in a charged cell gives a BRMIX warning, as it starts from neutral atoms. Every run is a single point at a structure that r²SCAN relaxed in our DFT code, in a cell that a learned potential had quenched. A defect's structure is a minimum from a search about one site. It needn't be the lowest there, nor its charge the stable one. The cell has one defect for about 100 O, and a uniform background cancels any charge. Its O are matched to the perfect film's by the least movement, which also names any vacant site, and a distance from the defect is from the nearest of that site and its H. r²SCAN and LAK are meta-GGAs, and HSE06 is a screened hybrid. A shift is a core electron's binding energy, as XPS sees it, less its element's mean in the perfect cell. An initial-state shift has no hole, and is that of the depth of r²SCAN's 1s level, for the metals too. A shift with the hole comes from the cost in total energy of taking an electron from one atom's O 1s, In 3d, Ga 2p or Zn 2p shell and out of the cell, while the valence electrons relax, without spin, and the atoms and the other core electrons are held. That cost less the 1s level's depth is set against its mean over eight O, or two atoms of that metal, drawn at random from the perfect cell, and the difference is added to the initial-state shift. A defect's cell is aligned with the perfect one on the levels of the half of the atoms that lie furthest from the defect. The atoms described are any hydroxyl's O, the nearest metal to any H on metal and, where electrons are trapped, the nearby metal or pair of metals whose spheres gain most s electrons in r²SCAN. Beside an H, those must also match the metals that hold the electrons in our DFT code. If that leaves no O or no metal, the most changed one is added, which is that within 4 Å whose 1s level the defect moves most, up or down. In, Ga and Zn count as bonded to O within 2.65, 2.35 and 2.5 Å, and to H within 2.45, 2.2 and 2.25, and H to O within 1.3. An initial-state shift can have the wrong sign beside a defect: in our first 450 or so defects, r²SCAN's hole added 0.4 to 1.0 eV at a hydroxyl, and took 0.3 to 1.0 eV from a metal with trapped electrons, 0.2 ± 0.1 from a hydride's metal and 0.1 ± 0.2 from an O beside a vacancy. Beside a charged defect that was alone, with no free carriers, the shifts would be roughly 0.2 eV higher for each positive charge and lower for each negative one, which can be 100% of them, and that isn't added. The few drawn atoms leave the zero of the shifts with a hole unsure by about 0.04 eV, or 8% of a shift of 0.5 eV. In five defects' cells, a cutoff of 600 eV or four k-points moved r²SCAN's shifts by at most 0.01 eV, or 2% of their mean size. Between gases, such shifts were within about 5% of those of PySCF with all electrons, though each metal had only two or three gases. No larger cell was tried, and no second code has repeated a film. Against hydroxyls' measured O 1s shifts in eight crystalline hydroxides and oxyhydroxides, r²SCAN's were 14% (0.16 eV) off on average, mostly too small, which passes our bar of 25%. LAK's and HSE06's were 12% off. In amorphous InGaZnO₄, ZnGa₂O₄ and ZnAl₂O₄, seven separations of O 1s from a metal's line, less the same in that metal's own oxide, were 92% (0.23 eV) off in r²SCAN, which misses that bar, though the sources themselves scatter by 0.1 to 0.3 eV. The shifts of metal–metal bonds in GaSe and InSe had the right sign and were 33% too small, but are too few for a test. No shift at a vacancy or a hydride was checked."], "members": [{"member": "cell 1, site 158", "r²SCAN": 1.0}, {"member": "cell 1, site 78", "note": "Its form leaves a lasting rearrangement of the film.", "r²SCAN": -1.0}, {"member": "cell 1, site 95", "r²SCAN": 1.0}, {"member": "cell 2, site 112", "r²SCAN": 2.0}, {"member": "cell 2, site 164", "r²SCAN": 0.0}, {"member": "cell 2, site 75", "r²SCAN": 1.0}, {"member": "cell 3, site 107", "r²SCAN": 1.0}, {"member": "cell 3, site 129", "r²SCAN": 0.0}, {"member": "cell 3, site 134", "r²SCAN": 1.0}, {"member": "cell 4, site 108", "r²SCAN": 1.0}, {"member": "cell 4, site 112", "r²SCAN": -2.0}, {"member": "cell 4, site 149", "r²SCAN": 2.0}, {"member": "cell 5, site 133", "r²SCAN": 0.0}, {"member": "cell 5, site 136", "r²SCAN": 1.0}, {"member": "cell 5, site 85", "r²SCAN": 0.0}, {"member": "cell 6, site 131", "r²SCAN": -2.0}, {"member": "cell 6, site 136", "r²SCAN": 0.0}, {"member": "cell 6, site 145", "r²SCAN": 0.0}, {"member": "cell 7, site 161", "r²SCAN": 2.0}, {"member": "cell 7, site 170", "r²SCAN": 0.0}, {"member": "cell 7, site 89", "r²SCAN": 0.0}, {"member": "cell 8, site 169", "r²SCAN": 3.0}, {"member": "cell 8, site 73", "r²SCAN": 1.0}, {"member": "cell 8, site 91", "r²SCAN": 2.0}]}, {"quantity": "the Ga 2p shift of a metal with a share of the trapped electrons at charge −1 (with two electrons trapped on metals), with the hole, in eV", "methods_and_checks": ["Plane-wave PAW DFT in VASP 6.6.1, with the potentials In_d, Ga_d_GW, Zn, O and H, at 450 eV, in a periodic amorphous cell of about 72 metal atoms, made self-consistent at the one k-point (¼, ¼, ¼). Each run begins with a rough one in PBEsol, which in a charged cell gives a BRMIX warning, as it starts from neutral atoms. Every run is a single point at a structure that r²SCAN relaxed in our DFT code, in a cell that a learned potential had quenched. A defect's structure is a minimum from a search about one site. It needn't be the lowest there, nor its charge the stable one. The cell has one defect for about 100 O, and a uniform background cancels any charge. Its O are matched to the perfect film's by the least movement, which also names any vacant site, and a distance from the defect is from the nearest of that site and its H. r²SCAN and LAK are meta-GGAs, and HSE06 is a screened hybrid. A shift is a core electron's binding energy, as XPS sees it, less its element's mean in the perfect cell. An initial-state shift has no hole, and is that of the depth of r²SCAN's 1s level, for the metals too. A shift with the hole comes from the cost in total energy of taking an electron from one atom's O 1s, In 3d, Ga 2p or Zn 2p shell and out of the cell, while the valence electrons relax, without spin, and the atoms and the other core electrons are held. That cost less the 1s level's depth is set against its mean over eight O, or two atoms of that metal, drawn at random from the perfect cell, and the difference is added to the initial-state shift. A defect's cell is aligned with the perfect one on the levels of the half of the atoms that lie furthest from the defect. The atoms described are any hydroxyl's O, the nearest metal to any H on metal and, where electrons are trapped, the nearby metal or pair of metals whose spheres gain most s electrons in r²SCAN. Beside an H, those must also match the metals that hold the electrons in our DFT code. If that leaves no O or no metal, the most changed one is added, which is that within 4 Å whose 1s level the defect moves most, up or down. In, Ga and Zn count as bonded to O within 2.65, 2.35 and 2.5 Å, and to H within 2.45, 2.2 and 2.25, and H to O within 1.3. An initial-state shift can have the wrong sign beside a defect: in our first 450 or so defects, r²SCAN's hole added 0.4 to 1.0 eV at a hydroxyl, and took 0.3 to 1.0 eV from a metal with trapped electrons, 0.2 ± 0.1 from a hydride's metal and 0.1 ± 0.2 from an O beside a vacancy. Beside a charged defect that was alone, with no free carriers, the shifts would be roughly 0.2 eV higher for each positive charge and lower for each negative one, which can be 100% of them, and that isn't added. The few drawn atoms leave the zero of the shifts with a hole unsure by about 0.04 eV, or 8% of a shift of 0.5 eV. In five defects' cells, a cutoff of 600 eV or four k-points moved r²SCAN's shifts by at most 0.01 eV, or 2% of their mean size. Between gases, such shifts were within about 5% of those of PySCF with all electrons, though each metal had only two or three gases. No larger cell was tried, and no second code has repeated a film. Against hydroxyls' measured O 1s shifts in eight crystalline hydroxides and oxyhydroxides, r²SCAN's were 14% (0.16 eV) off on average, mostly too small, which passes our bar of 25%. LAK's and HSE06's were 12% off. In amorphous InGaZnO₄, ZnGa₂O₄ and ZnAl₂O₄, seven separations of O 1s from a metal's line, less the same in that metal's own oxide, were 92% (0.23 eV) off in r²SCAN, which misses that bar, though the sources themselves scatter by 0.1 to 0.3 eV. The shifts of metal–metal bonds in GaSe and InSe had the right sign and were 33% too small, but are too few for a test. No shift at a vacancy or a hydride was checked."], "members": [{"member": "cell 1, site 158, Ga 25 (3 O)", "note": "Its form lies over another that a wider search found at its site. Its form is of a sort that in HSE06 is almost never as stable as charge +1, except in Ga-rich films with no In.", "r²SCAN": -0.55, "LAK": -0.58, "HSE06": -0.58}, {"member": "cell 1, site 78, Ga 39 (3 O)", "note": "Its form is of a sort that in HSE06 is almost never as stable as charge +1, except in Ga-rich films with no In.", "r²SCAN": 0.17, "LAK": 0.18, "HSE06": 0.2}, {"member": "cell 1, site 95, Ga 44 (3 O)", "note": "Its form lies over another that a wider search found at its site. Its form is of a sort that in HSE06 is almost never as stable as charge +1, except in Ga-rich films with no In.", "r²SCAN": -1.01, "LAK": -1.05, "HSE06": -1.06}, {"member": "cell 1, site 95, Ga 50 (4 O)", "note": "Its form lies over another that a wider search found at its site. Its form is of a sort that in HSE06 is almost never as stable as charge +1, except in Ga-rich films with no In.", "r²SCAN": -0.66, "LAK": -0.66, "HSE06": -0.71}, {"member": "cell 2, site 112, Ga 38 (3 O)", "note": "Its form leaves a lasting rearrangement of the film. Its form is of a sort that in HSE06 is almost never as stable as charge +1, except in Ga-rich films with no In.", "r²SCAN": -0.36, "LAK": -0.42, "HSE06": -0.37}, {"member": "cell 2, site 164, Ga 13 (2 O and 1 H)", "note": "Its form is shallow in r²SCAN, and may ionise in a larger cell. Its form is of a sort that in HSE06 is almost never as stable as charge +1, except in Ga-rich films with no In.", "r²SCAN": -0.8, "LAK": -0.84, "HSE06": -0.86}, {"member": "cell 2, site 75, Ga 27 (3 O)", "note": "Its form is of a sort that in HSE06 is almost never as stable as charge +1, except in Ga-rich films with no In.", "r²SCAN": -0.79, "LAK": -0.86, "HSE06": -0.81}, {"member": "cell 3, site 107, Ga 23 (3 O)", "note": "Its form is of a sort that in HSE06 is almost never as stable as charge +1, except in Ga-rich films with no In.", "r²SCAN": -0.75, "LAK": -0.79, "HSE06": -0.82}, {"member": "cell 3, site 107, Ga 40 (3 O)", "note": "Its form is of a sort that in HSE06 is almost never as stable as charge +1, except in Ga-rich films with no In.", "r²SCAN": -0.71, "LAK": -0.74, "HSE06": -0.76}, {"member": "cell 3, site 129, Ga 43 (3 O)", "note": "Its form is of a sort that in HSE06 is almost never as stable as charge +1, except in Ga-rich films with no In.", "r²SCAN": -0.6, "LAK": -0.6, "HSE06": -0.66}, {"member": "cell 3, site 129, Ga 59 (4 O)", "note": "Its form is of a sort that in HSE06 is almost never as stable as charge +1, except in Ga-rich films with no In.", "r²SCAN": -0.67, "LAK": -0.65, "HSE06": -0.73}, {"member": "cell 4, site 108, Ga 21 (3 O)", "note": "Its form is of a sort that in HSE06 is almost never as stable as charge +1, except in Ga-rich films with no In.", "r²SCAN": -0.6, "LAK": -0.6, "HSE06": -0.64}, {"member": "cell 4, site 108, Ga 34 (3 O and 1 H)", "note": "Its form is of a sort that in HSE06 is almost never as stable as charge +1, except in Ga-rich films with no In.", "r²SCAN": -0.49, "LAK": -0.51, "HSE06": -0.51}, {"member": "cell 4, site 112, Ga 53 (3 O)", "note": "Its form is of a sort that in HSE06 is almost never as stable as charge +1, except in Ga-rich films with no In.", "r²SCAN": -0.44, "LAK": -0.45, "HSE06": -0.48}, {"member": "cell 4, site 149, Ga 33 (3 O)", "note": "Its form leaves a lasting rearrangement of the film. Its form is of a sort that in HSE06 is almost never as stable as charge +1, except in Ga-rich films with no In.", "r²SCAN": -0.32, "LAK": -0.36, "HSE06": -0.35}, {"member": "cell 4, site 149, Ga 41 (4 O)", "note": "Its form leaves a lasting rearrangement of the film. Its form is of a sort that in HSE06 is almost never as stable as charge +1, except in Ga-rich films with no In.", "r²SCAN": -0.43, "LAK": -0.45, "HSE06": -0.47}, {"member": "cell 5, site 133, Ga 55 (3 O)", "note": "Its form is shallow in r²SCAN, and may ionise in a larger cell. Its form lies over another that a wider search found at its site. Its form is of a sort that in HSE06 is almost never as stable as charge +1, except in Ga-rich films with no In.", "r²SCAN": -0.88, "LAK": -0.9, "HSE06": -0.94}, {"member": "cell 5, site 133, Ga 59 (3 O)", "note": "Its form is shallow in r²SCAN, and may ionise in a larger cell. Its form lies over another that a wider search found at its site. Its form is of a sort that in HSE06 is almost never as stable as charge +1, except in Ga-rich films with no In.", "r²SCAN": -0.77, "LAK": -0.79, "HSE06": -0.84}, {"member": "cell 5, site 136, Ga 27 (3 O)", "note": "Its form lies over another that a wider search found at its site. Its form is of a sort that in HSE06 is almost never as stable as charge +1, except in Ga-rich films with no In.", "r²SCAN": -0.56, "LAK": -0.6, "HSE06": -0.58}, {"member": "cell 5, site 85, Ga 18 (4 O)", "note": "Its form lies over another that a wider search found at its site. Its form is of a sort that in HSE06 is almost never as stable as charge +1, except in Ga-rich films with no In.", "r²SCAN": -0.43, "LAK": -0.4, "HSE06": -0.46}, {"member": "cell 6, site 131, Ga 51 (3 O)", "note": "Its form is shallow in r²SCAN, and may ionise in a larger cell. Its form leaves a lasting rearrangement of the film. Its form is of a sort that in HSE06 is almost never as stable as charge +1, except in Ga-rich films with no In.", "r²SCAN": -1.32, "LAK": -1.3, "HSE06": -1.47}, {"member": "cell 6, site 136, Ga 57 (3 O)", "note": "Its form is of a sort that in HSE06 is almost never as stable as charge +1, except in Ga-rich films with no In.", "r²SCAN": -0.81, "LAK": -0.87, "HSE06": -0.85}, {"member": "cell 6, site 145, Ga 35 (2 O and 1 H)", "note": "Its form lies over another that a wider search found at its site. Its form is of a sort that in HSE06 is almost never as stable as charge +1, except in Ga-rich films with no In.", "r²SCAN": -0.36, "LAK": -0.38, "HSE06": -0.36}, {"member": "cell 6, site 145, from a later search, Ga 21 (3 O)", "note": "Its form is of a sort that in HSE06 is almost never as stable as charge +1, except in Ga-rich films with no In.", "r²SCAN": -0.6, "LAK": -0.64, "HSE06": -0.66}, {"member": "cell 6, site 145, from a later search, Ga 35 (3 O)", "note": "Its form is of a sort that in HSE06 is almost never as stable as charge +1, except in Ga-rich films with no In.", "r²SCAN": -0.82, "LAK": -0.85, "HSE06": -0.88}, {"member": "cell 7, site 161, Ga 16 (3 O)", "note": "Its form leaves a lasting rearrangement of the film. Its form lies over another that a wider search found at its site. Its form is of a sort that in HSE06 is almost never as stable as charge +1, except in Ga-rich films with no In.", "r²SCAN": -0.5, "LAK": -0.53, "HSE06": -0.54}, {"member": "cell 7, site 170, Ga 27 (3 O)", "note": "Its form lies over another that a wider search found at its site. Its form is of a sort that in HSE06 is almost never as stable as charge +1, except in Ga-rich films with no In.", "r²SCAN": -0.54, "LAK": -0.52, "HSE06": -0.58}, {"member": "cell 7, site 89, Ga 54 (3 O)", "note": "Its form lies over another that a wider search found at its site. Its form is of a sort that in HSE06 is almost never as stable as charge +1, except in Ga-rich films with no In.", "r²SCAN": -0.16, "LAK": -0.17, "HSE06": -0.18}, {"member": "cell 7, site 89, Ga 55 (3 O)", "note": "Its form lies over another that a wider search found at its site. Its form is of a sort that in HSE06 is almost never as stable as charge +1, except in Ga-rich films with no In.", "r²SCAN": -0.23, "LAK": -0.22, "HSE06": -0.26}, {"member": "cell 8, site 169, Ga 58 (2 O)", "note": "Its form is shallow in r²SCAN, and may ionise in a larger cell. Its form lies over another that a wider search found at its site. Its form is of a sort that in HSE06 is almost never as stable as charge +1, except in Ga-rich films with no In.", "r²SCAN": -0.98, "LAK": -0.97, "HSE06": -1.07}, {"member": "cell 8, site 73, from a later search, Ga 43 (3 O)", "note": "Its form is of a sort that in HSE06 is almost never as stable as charge +1, except in Ga-rich films with no In.", "r²SCAN": -0.62, "LAK": -0.62, "HSE06": -0.63}], "agreement": {"margin": 0.05, "all methods": {"on_each_member's_sign": {"agree": 31, "disagree": 0}, "on_each_pair's_order": {"agree": 395, "disagree": 0, "too_close_to_tell": 70}}, "LAK against r²SCAN": {"on_each_member's_sign": {"agree": 31, "disagree": 0}, "on_each_pair's_order": {"agree": 402, "disagree": 0, "too_close_to_tell": 63}, "mean_difference": -0.0177, "mean_absolute_difference_as_percent_of_the_mean_size": 4.2, "mean_absolute_difference_in_changes_between_members_as_percent_of_their_mean_size": 9.6}, "HSE06 against r²SCAN": {"on_each_member's_sign": {"agree": 31, "disagree": 0}, "on_each_pair's_order": {"agree": 409, "disagree": 0, "too_close_to_tell": 56}, "mean_difference": -0.0426, "mean_absolute_difference_as_percent_of_the_mean_size": 7.3, "mean_absolute_difference_in_changes_between_members_as_percent_of_their_mean_size": 10.5}}}, {"quantity": "the Ga 2p shift of the nearest metal to an H on metal at charge −1 (with two electrons trapped on metals), with the hole, in eV", "methods_and_checks": ["Plane-wave PAW DFT in VASP 6.6.1, with the potentials In_d, Ga_d_GW, Zn, O and H, at 450 eV, in a periodic amorphous cell of about 72 metal atoms, made self-consistent at the one k-point (¼, ¼, ¼). Each run begins with a rough one in PBEsol, which in a charged cell gives a BRMIX warning, as it starts from neutral atoms. Every run is a single point at a structure that r²SCAN relaxed in our DFT code, in a cell that a learned potential had quenched. A defect's structure is a minimum from a search about one site. It needn't be the lowest there, nor its charge the stable one. The cell has one defect for about 100 O, and a uniform background cancels any charge. Its O are matched to the perfect film's by the least movement, which also names any vacant site, and a distance from the defect is from the nearest of that site and its H. r²SCAN and LAK are meta-GGAs, and HSE06 is a screened hybrid. A shift is a core electron's binding energy, as XPS sees it, less its element's mean in the perfect cell. An initial-state shift has no hole, and is that of the depth of r²SCAN's 1s level, for the metals too. A shift with the hole comes from the cost in total energy of taking an electron from one atom's O 1s, In 3d, Ga 2p or Zn 2p shell and out of the cell, while the valence electrons relax, without spin, and the atoms and the other core electrons are held. That cost less the 1s level's depth is set against its mean over eight O, or two atoms of that metal, drawn at random from the perfect cell, and the difference is added to the initial-state shift. A defect's cell is aligned with the perfect one on the levels of the half of the atoms that lie furthest from the defect. The atoms described are any hydroxyl's O, the nearest metal to any H on metal and, where electrons are trapped, the nearby metal or pair of metals whose spheres gain most s electrons in r²SCAN. Beside an H, those must also match the metals that hold the electrons in our DFT code. If that leaves no O or no metal, the most changed one is added, which is that within 4 Å whose 1s level the defect moves most, up or down. In, Ga and Zn count as bonded to O within 2.65, 2.35 and 2.5 Å, and to H within 2.45, 2.2 and 2.25, and H to O within 1.3. An initial-state shift can have the wrong sign beside a defect: in our first 450 or so defects, r²SCAN's hole added 0.4 to 1.0 eV at a hydroxyl, and took 0.3 to 1.0 eV from a metal with trapped electrons, 0.2 ± 0.1 from a hydride's metal and 0.1 ± 0.2 from an O beside a vacancy. Beside a charged defect that was alone, with no free carriers, the shifts would be roughly 0.2 eV higher for each positive charge and lower for each negative one, which can be 100% of them, and that isn't added. The few drawn atoms leave the zero of the shifts with a hole unsure by about 0.04 eV, or 8% of a shift of 0.5 eV. In five defects' cells, a cutoff of 600 eV or four k-points moved r²SCAN's shifts by at most 0.01 eV, or 2% of their mean size. Between gases, such shifts were within about 5% of those of PySCF with all electrons, though each metal had only two or three gases. No larger cell was tried, and no second code has repeated a film. Against hydroxyls' measured O 1s shifts in eight crystalline hydroxides and oxyhydroxides, r²SCAN's were 14% (0.16 eV) off on average, mostly too small, which passes our bar of 25%. LAK's and HSE06's were 12% off. In amorphous InGaZnO₄, ZnGa₂O₄ and ZnAl₂O₄, seven separations of O 1s from a metal's line, less the same in that metal's own oxide, were 92% (0.23 eV) off in r²SCAN, which misses that bar, though the sources themselves scatter by 0.1 to 0.3 eV. The shifts of metal–metal bonds in GaSe and InSe had the right sign and were 33% too small, but are too few for a test. No shift at a vacancy or a hydride was checked."], "members": [{"member": "cell 1, site 158, Ga 55 (4 O and 1 H)", "note": "Its form lies over another that a wider search found at its site. Its form is of a sort that in HSE06 is almost never as stable as charge +1, except in Ga-rich films with no In.", "r²SCAN": -0.49, "LAK": -0.49, "HSE06": -0.54}, {"member": "cell 1, site 78, Ga 17 (3 O and 1 H)", "note": "Its form is of a sort that in HSE06 is almost never as stable as charge +1, except in Ga-rich films with no In.", "r²SCAN": -0.35, "LAK": -0.38, "HSE06": -0.37}, {"member": "cell 1, site 95, Ga 18 (4 O and 1 H)", "note": "Its form lies over another that a wider search found at its site. Its form is of a sort that in HSE06 is almost never as stable as charge +1, except in Ga-rich films with no In.", "r²SCAN": -0.48, "LAK": -0.46, "HSE06": -0.52}, {"member": "cell 2, site 112, Ga 22 (4 O and 1 H)", "note": "Its form leaves a lasting rearrangement of the film. Its form is of a sort that in HSE06 is almost never as stable as charge +1, except in Ga-rich films with no In.", "r²SCAN": 0.34, "LAK": 0.37, "HSE06": 0.35}, {"member": "cell 2, site 164, Ga 52 (3 O and 1 H)", "note": "Its form is shallow in r²SCAN, and may ionise in a larger cell. Its form is of a sort that in HSE06 is almost never as stable as charge +1, except in Ga-rich films with no In.", "r²SCAN": -0.1, "LAK": -0.13, "HSE06": -0.11}, {"member": "cell 2, site 75, Ga 46 (3 O and 1 H)", "note": "Its form is of a sort that in HSE06 is almost never as stable as charge +1, except in Ga-rich films with no In.", "r²SCAN": -0.18, "LAK": -0.19, "HSE06": -0.21}, {"member": "cell 3, site 107, Ga 55 (3 O and 1 H)", "note": "Its form is of a sort that in HSE06 is almost never as stable as charge +1, except in Ga-rich films with no In.", "r²SCAN": -0.51, "LAK": -0.53, "HSE06": -0.56}, {"member": "cell 3, site 129, Ga 36 (3 O and 1 H)", "note": "Its form is of a sort that in HSE06 is almost never as stable as charge +1, except in Ga-rich films with no In.", "r²SCAN": -0.11, "LAK": -0.09, "HSE06": -0.14}, {"member": "cell 4, site 112, Ga 51 (3 O and 1 H)", "note": "Its form is of a sort that in HSE06 is almost never as stable as charge +1, except in Ga-rich films with no In.", "r²SCAN": -0.38, "LAK": -0.41, "HSE06": -0.42}, {"member": "cell 4, site 149, Ga 48 (3 O and 1 H)", "note": "Its form leaves a lasting rearrangement of the film. Its form is of a sort that in HSE06 is almost never as stable as charge +1, except in Ga-rich films with no In.", "r²SCAN": 0.02, "LAK": -0.01, "HSE06": 0.02}, {"member": "cell 5, site 136, Ga 41 (3 O and 1 H)", "note": "Its form lies over another that a wider search found at its site. Its form is of a sort that in HSE06 is almost never as stable as charge +1, except in Ga-rich films with no In.", "r²SCAN": -0.38, "LAK": -0.4, "HSE06": -0.42}, {"member": "cell 5, site 85, Ga 16 (4 O and 1 H)", "note": "Its form lies over another that a wider search found at its site. Its form is of a sort that in HSE06 is almost never as stable as charge +1, except in Ga-rich films with no In.", "r²SCAN": -0.52, "LAK": -0.5, "HSE06": -0.57}, {"member": "cell 6, site 131, Ga 44 (3 O and 1 H)", "note": "Its form is shallow in r²SCAN, and may ionise in a larger cell. Its form leaves a lasting rearrangement of the film. Its form is of a sort that in HSE06 is almost never as stable as charge +1, except in Ga-rich films with no In.", "r²SCAN": -0.37, "LAK": -0.36, "HSE06": -0.4}, {"member": "cell 6, site 145, Ga 42 (3 O and 1 H)", "note": "Its form lies over another that a wider search found at its site. Its form is of a sort that in HSE06 is almost never as stable as charge +1, except in Ga-rich films with no In.", "r²SCAN": -0.24, "LAK": -0.24, "HSE06": -0.26}, {"member": "cell 6, site 145, from a later search, Ga 42 (3 O and 1 H)", "note": "Its form is of a sort that in HSE06 is almost never as stable as charge +1, except in Ga-rich films with no In.", "r²SCAN": -0.67, "LAK": -0.68, "HSE06": -0.75}, {"member": "cell 7, site 89, Ga 30 (4 O and 1 H)", "note": "Its form lies over another that a wider search found at its site. Its form is of a sort that in HSE06 is almost never as stable as charge +1, except in Ga-rich films with no In.", "r²SCAN": -0.15, "LAK": -0.14, "HSE06": -0.18}, {"member": "cell 8, site 73, Ga 43 (3 O and 1 H)", "note": "Its form is shallow in r²SCAN, and may ionise in a larger cell. Its form lies over another that a wider search found at its site. Its form is of a sort that in HSE06 is almost never as stable as charge +1, except in Ga-rich films with no In.", "r²SCAN": 0.14, "LAK": 0.14, "HSE06": 0.14}, {"member": "cell 8, site 73, from a later search, Ga 32 (4 O and 1 H)", "note": "Its form is of a sort that in HSE06 is almost never as stable as charge +1, except in Ga-rich films with no In.", "r²SCAN": -0.74, "LAK": -0.76, "HSE06": -0.79}, {"member": "cell 8, site 91, Ga 19 (3 O and 1 H)", "note": "Its form lies over another that a wider search found at its site. Its form is of a sort that in HSE06 is almost never as stable as charge +1, except in Ga-rich films with no In.", "r²SCAN": 0.22, "LAK": 0.22, "HSE06": 0.22}], "agreement": {"margin": 0.05, "all methods": {"on_each_member's_sign": {"agree": 18, "disagree": 0, "too_close_to_tell": 1}, "on_each_pair's_order": {"agree": 152, "disagree": 0, "too_close_to_tell": 19}}, "LAK against r²SCAN": {"on_each_member's_sign": {"agree": 18, "disagree": 0, "too_close_to_tell": 1}, "on_each_pair's_order": {"agree": 153, "disagree": 0, "too_close_to_tell": 18}, "mean_difference": -0.00474, "mean_absolute_difference_as_percent_of_the_mean_size": 4.9, "mean_absolute_difference_in_changes_between_members_as_percent_of_their_mean_size": 6.7}, "HSE06 against r²SCAN": {"on_each_member's_sign": {"agree": 18, "disagree": 0, "too_close_to_tell": 1}, "on_each_pair's_order": {"agree": 153, "disagree": 0, "too_close_to_tell": 18}, "mean_difference": -0.0295, "mean_absolute_difference_as_percent_of_the_mean_size": 9.1, "mean_absolute_difference_in_changes_between_members_as_percent_of_their_mean_size": 7.6}}}, {"quantity": "the Ga 2p shift of the nearest metal to an H on metal at charge +1, with the hole, in eV", "methods_and_checks": ["Plane-wave PAW DFT in VASP 6.6.1, with the potentials In_d, Ga_d_GW, Zn, O and H, at 450 eV, in a periodic amorphous cell of about 72 metal atoms, made self-consistent at the one k-point (¼, ¼, ¼). Each run begins with a rough one in PBEsol, which in a charged cell gives a BRMIX warning, as it starts from neutral atoms. Every run is a single point at a structure that r²SCAN relaxed in our DFT code, in a cell that a learned potential had quenched. A defect's structure is a minimum from a search about one site. It needn't be the lowest there, nor its charge the stable one. The cell has one defect for about 100 O, and a uniform background cancels any charge. Its O are matched to the perfect film's by the least movement, which also names any vacant site, and a distance from the defect is from the nearest of that site and its H. r²SCAN and LAK are meta-GGAs, and HSE06 is a screened hybrid. A shift is a core electron's binding energy, as XPS sees it, less its element's mean in the perfect cell. An initial-state shift has no hole, and is that of the depth of r²SCAN's 1s level, for the metals too. A shift with the hole comes from the cost in total energy of taking an electron from one atom's O 1s, In 3d, Ga 2p or Zn 2p shell and out of the cell, while the valence electrons relax, without spin, and the atoms and the other core electrons are held. That cost less the 1s level's depth is set against its mean over eight O, or two atoms of that metal, drawn at random from the perfect cell, and the difference is added to the initial-state shift. A defect's cell is aligned with the perfect one on the levels of the half of the atoms that lie furthest from the defect. The atoms described are any hydroxyl's O, the nearest metal to any H on metal and, where electrons are trapped, the nearby metal or pair of metals whose spheres gain most s electrons in r²SCAN. Beside an H, those must also match the metals that hold the electrons in our DFT code. If that leaves no O or no metal, the most changed one is added, which is that within 4 Å whose 1s level the defect moves most, up or down. In, Ga and Zn count as bonded to O within 2.65, 2.35 and 2.5 Å, and to H within 2.45, 2.2 and 2.25, and H to O within 1.3. An initial-state shift can have the wrong sign beside a defect: in our first 450 or so defects, r²SCAN's hole added 0.4 to 1.0 eV at a hydroxyl, and took 0.3 to 1.0 eV from a metal with trapped electrons, 0.2 ± 0.1 from a hydride's metal and 0.1 ± 0.2 from an O beside a vacancy. Beside a charged defect that was alone, with no free carriers, the shifts would be roughly 0.2 eV higher for each positive charge and lower for each negative one, which can be 100% of them, and that isn't added. The few drawn atoms leave the zero of the shifts with a hole unsure by about 0.04 eV, or 8% of a shift of 0.5 eV. In five defects' cells, a cutoff of 600 eV or four k-points moved r²SCAN's shifts by at most 0.01 eV, or 2% of their mean size. Between gases, such shifts were within about 5% of those of PySCF with all electrons, though each metal had only two or three gases. No larger cell was tried, and no second code has repeated a film. Against hydroxyls' measured O 1s shifts in eight crystalline hydroxides and oxyhydroxides, r²SCAN's were 14% (0.16 eV) off on average, mostly too small, which passes our bar of 25%. LAK's and HSE06's were 12% off. In amorphous InGaZnO₄, ZnGa₂O₄ and ZnAl₂O₄, seven separations of O 1s from a metal's line, less the same in that metal's own oxide, were 92% (0.23 eV) off in r²SCAN, which misses that bar, though the sources themselves scatter by 0.1 to 0.3 eV. The shifts of metal–metal bonds in GaSe and InSe had the right sign and were 33% too small, but are too few for a test. No shift at a vacancy or a hydride was checked."], "members": [{"member": "cell 1, site 158, Ga 55 (4 O and 1 H)", "r²SCAN": -0.29, "LAK": -0.27, "HSE06": -0.32}, {"member": "cell 1, site 95, Ga 44 (3 O and 1 H)", "r²SCAN": -0.32, "LAK": -0.34, "HSE06": -0.34}, {"member": "cell 2, site 112, Ga 22 (4 O and 1 H)", "r²SCAN": 0.19, "LAK": 0.21, "HSE06": 0.19}, {"member": "cell 2, site 164, Ga 13 (3 O and 1 H)", "r²SCAN": 0.1, "LAK": 0.08, "HSE06": 0.08}, {"member": "cell 2, site 75, Ga 46 (3 O and 1 H)", "r²SCAN": 0.66, "LAK": 0.67, "HSE06": 0.72}, {"member": "cell 3, site 107, Ga 55 (3 O and 1 H)", "r²SCAN": 0.33, "LAK": 0.33, "HSE06": 0.38}, {"member": "cell 3, site 129, Ga 36 (3 O and 1 H)", "r²SCAN": 0.35, "LAK": 0.38, "HSE06": 0.33}, {"member": "cell 3, site 134, Ga 22 (4 O and 1 H)", "r²SCAN": -0.06, "LAK": -0.02, "HSE06": -0.05}, {"member": "cell 4, site 108, Ga 21 (3 O and 1 H)", "r²SCAN": 0.14, "LAK": 0.15, "HSE06": 0.13}, {"member": "cell 4, site 149, Ga 48 (3 O and 1 H)", "r²SCAN": 0.23, "LAK": 0.21, "HSE06": 0.24}, {"member": "cell 5, site 133, Ga 59 (3 O and 1 H)", "r²SCAN": 0.05, "LAK": 0.03, "HSE06": 0.03}, {"member": "cell 5, site 136, Ga 27 (3 O and 1 H)", "r²SCAN": 0.37, "LAK": 0.35, "HSE06": 0.41}, {"member": "cell 5, site 85, Ga 18 (4 O and 1 H)", "r²SCAN": -0.06, "LAK": -0.01, "HSE06": -0.11}, {"member": "cell 6, site 131, Ga 41 (3 O and 1 H)", "r²SCAN": -0.27, "LAK": -0.28, "HSE06": -0.29}, {"member": "cell 6, site 136, Ga 57 (3 O and 1 H)", "r²SCAN": 0.08, "LAK": 0.05, "HSE06": 0.1}, {"member": "cell 6, site 145, Ga 42 (3 O and 1 H)", "r²SCAN": 0.36, "LAK": 0.37, "HSE06": 0.38}, {"member": "cell 7, site 170, Ga 27 (3 O and 1 H)", "r²SCAN": 0.56, "LAK": 0.55, "HSE06": 0.62}, {"member": "cell 7, site 89, Ga 30 (4 O and 1 H)", "r²SCAN": -0.01, "LAK": 0.01, "HSE06": -0.04}, {"member": "cell 8, site 169, Ga 58 (3 O and 1 H)", "r²SCAN": 0.53, "LAK": 0.54, "HSE06": 0.53}, {"member": "cell 8, site 73, Ga 43 (4 O and 1 H)", "r²SCAN": -0.48, "LAK": -0.46, "HSE06": -0.52}, {"member": "cell 8, site 91, Ga 19 (4 O and 1 H)", "r²SCAN": 0.43, "LAK": 0.46, "HSE06": 0.46}], "agreement": {"margin": 0.05, "all methods": {"on_each_member's_sign": {"agree": 16, "disagree": 0, "too_close_to_tell": 5}, "on_each_pair's_order": {"agree": 185, "disagree": 0, "too_close_to_tell": 25}}, "LAK against r²SCAN": {"on_each_member's_sign": {"agree": 16, "disagree": 0, "too_close_to_tell": 5}, "on_each_pair's_order": {"agree": 187, "disagree": 0, "too_close_to_tell": 23}, "mean_difference": 0.00571, "mean_absolute_difference_as_percent_of_the_mean_size": 7.2, "mean_absolute_difference_in_changes_between_members_as_percent_of_their_mean_size": 7.2}, "HSE06 against r²SCAN": {"on_each_member's_sign": {"agree": 18, "disagree": 0, "too_close_to_tell": 3}, "on_each_pair's_order": {"agree": 189, "disagree": 0, "too_close_to_tell": 21}, "mean_difference": 0.0019, "mean_absolute_difference_as_percent_of_the_mean_size": 9.5, "mean_absolute_difference_in_changes_between_members_as_percent_of_their_mean_size": 10.4}}}, {"quantity": "the In 3d shift of a metal with a share of the trapped electrons at charge −1 (with two electrons trapped on metals), with the hole, in eV", "methods_and_checks": ["Plane-wave PAW DFT in VASP 6.6.1, with the potentials In_d, Ga_d_GW, Zn, O and H, at 450 eV, in a periodic amorphous cell of about 72 metal atoms, made self-consistent at the one k-point (¼, ¼, ¼). Each run begins with a rough one in PBEsol, which in a charged cell gives a BRMIX warning, as it starts from neutral atoms. Every run is a single point at a structure that r²SCAN relaxed in our DFT code, in a cell that a learned potential had quenched. A defect's structure is a minimum from a search about one site. It needn't be the lowest there, nor its charge the stable one. The cell has one defect for about 100 O, and a uniform background cancels any charge. Its O are matched to the perfect film's by the least movement, which also names any vacant site, and a distance from the defect is from the nearest of that site and its H. r²SCAN and LAK are meta-GGAs, and HSE06 is a screened hybrid. A shift is a core electron's binding energy, as XPS sees it, less its element's mean in the perfect cell. An initial-state shift has no hole, and is that of the depth of r²SCAN's 1s level, for the metals too. A shift with the hole comes from the cost in total energy of taking an electron from one atom's O 1s, In 3d, Ga 2p or Zn 2p shell and out of the cell, while the valence electrons relax, without spin, and the atoms and the other core electrons are held. That cost less the 1s level's depth is set against its mean over eight O, or two atoms of that metal, drawn at random from the perfect cell, and the difference is added to the initial-state shift. A defect's cell is aligned with the perfect one on the levels of the half of the atoms that lie furthest from the defect. The atoms described are any hydroxyl's O, the nearest metal to any H on metal and, where electrons are trapped, the nearby metal or pair of metals whose spheres gain most s electrons in r²SCAN. Beside an H, those must also match the metals that hold the electrons in our DFT code. If that leaves no O or no metal, the most changed one is added, which is that within 4 Å whose 1s level the defect moves most, up or down. In, Ga and Zn count as bonded to O within 2.65, 2.35 and 2.5 Å, and to H within 2.45, 2.2 and 2.25, and H to O within 1.3. An initial-state shift can have the wrong sign beside a defect: in our first 450 or so defects, r²SCAN's hole added 0.4 to 1.0 eV at a hydroxyl, and took 0.3 to 1.0 eV from a metal with trapped electrons, 0.2 ± 0.1 from a hydride's metal and 0.1 ± 0.2 from an O beside a vacancy. Beside a charged defect that was alone, with no free carriers, the shifts would be roughly 0.2 eV higher for each positive charge and lower for each negative one, which can be 100% of them, and that isn't added. The few drawn atoms leave the zero of the shifts with a hole unsure by about 0.04 eV, or 8% of a shift of 0.5 eV. In five defects' cells, a cutoff of 600 eV or four k-points moved r²SCAN's shifts by at most 0.01 eV, or 2% of their mean size. Between gases, such shifts were within about 5% of those of PySCF with all electrons, though each metal had only two or three gases. No larger cell was tried, and no second code has repeated a film. Against hydroxyls' measured O 1s shifts in eight crystalline hydroxides and oxyhydroxides, r²SCAN's were 14% (0.16 eV) off on average, mostly too small, which passes our bar of 25%. LAK's and HSE06's were 12% off. In amorphous InGaZnO₄, ZnGa₂O₄ and ZnAl₂O₄, seven separations of O 1s from a metal's line, less the same in that metal's own oxide, were 92% (0.23 eV) off in r²SCAN, which misses that bar, though the sources themselves scatter by 0.1 to 0.3 eV. The shifts of metal–metal bonds in GaSe and InSe had the right sign and were 33% too small, but are too few for a test. No shift at a vacancy or a hydride was checked."], "members": [{"member": "cell 1, site 158, In 1 (4 O)", "note": "Its form lies over another that a wider search found at its site. Its form is of a sort that in HSE06 is almost never as stable as charge +1, except in Ga-rich films with no In.", "r²SCAN": -0.49, "LAK": -0.49, "HSE06": -0.56}, {"member": "cell 1, site 78, In 11 (4 O)", "note": "Its form is of a sort that in HSE06 is almost never as stable as charge +1, except in Ga-rich films with no In.", "r²SCAN": -0.35, "LAK": -0.32, "HSE06": -0.4}, {"member": "cell 2, site 112, In 7 (4 O)", "note": "Its form leaves a lasting rearrangement of the film. Its form is of a sort that in HSE06 is almost never as stable as charge +1, except in Ga-rich films with no In.", "r²SCAN": 0.08, "LAK": 0.12, "HSE06": 0.08}, {"member": "cell 2, site 75, In 11 (5 O)", "note": "Its form is of a sort that in HSE06 is almost never as stable as charge +1, except in Ga-rich films with no In.", "r²SCAN": -0.81, "LAK": -0.8, "HSE06": -0.86}, {"member": "cell 3, site 134, In 3 (5 O)", "note": "Its form is shallow in r²SCAN, and may ionise in a larger cell. Its form lies over another that a wider search found at its site. Its form is of a sort that in HSE06 is almost never as stable as charge +1, except in Ga-rich films with no In.", "r²SCAN": -1.4, "LAK": -1.35, "HSE06": -1.63}, {"member": "cell 5, site 136, In 11 (4 O and 1 H)", "note": "Its form lies over another that a wider search found at its site. Its form is of a sort that in HSE06 is almost never as stable as charge +1, except in Ga-rich films with no In.", "r²SCAN": -0.31, "LAK": -0.33, "HSE06": -0.33}, {"member": "cell 5, site 85, In 2 (4 O)", "note": "Its form lies over another that a wider search found at its site. Its form is of a sort that in HSE06 is almost never as stable as charge +1, except in Ga-rich films with no In.", "r²SCAN": -0.6, "LAK": -0.59, "HSE06": -0.65}, {"member": "cell 6, site 136, In 3 (4 O)", "note": "Its form is of a sort that in HSE06 is almost never as stable as charge +1, except in Ga-rich films with no In.", "r²SCAN": -0.42, "LAK": -0.36, "HSE06": -0.48}, {"member": "cell 8, site 73, In 8 (2 O)", "note": "Its form is shallow in r²SCAN, and may ionise in a larger cell. Its form lies over another that a wider search found at its site. Its form is of a sort that in HSE06 is almost never as stable as charge +1, except in Ga-rich films with no In.", "r²SCAN": -1.07, "LAK": -1.05, "HSE06": -1.15}, {"member": "cell 8, site 73, from a later search, In 8 (5 O)", "note": "Its form is of a sort that in HSE06 is almost never as stable as charge +1, except in Ga-rich films with no In.", "r²SCAN": -0.45, "LAK": -0.43, "HSE06": -0.5}, {"member": "cell 8, site 91, In 6 (3 O)", "note": "Its form lies over another that a wider search found at its site. Its form is of a sort that in HSE06 is almost never as stable as charge +1, except in Ga-rich films with no In.", "r²SCAN": -0.75, "LAK": -0.75, "HSE06": -0.8}], "agreement": {"margin": 0.05, "all methods": {"on_each_member's_sign": {"agree": 11, "disagree": 0}, "on_each_pair's_order": {"agree": 49, "disagree": 0, "too_close_to_tell": 6}}, "LAK against r²SCAN": {"on_each_member's_sign": {"agree": 11, "disagree": 0}, "on_each_pair's_order": {"agree": 49, "disagree": 0, "too_close_to_tell": 6}, "mean_difference": 0.02, "mean_absolute_difference_as_percent_of_the_mean_size": 3.9, "mean_absolute_difference_in_changes_between_members_as_percent_of_their_mean_size": 6.1}, "HSE06 against r²SCAN": {"on_each_member's_sign": {"agree": 11, "disagree": 0}, "on_each_pair's_order": {"agree": 52, "disagree": 0, "too_close_to_tell": 3}, "mean_difference": -0.0645, "mean_absolute_difference_as_percent_of_the_mean_size": 10.5, "mean_absolute_difference_in_changes_between_members_as_percent_of_their_mean_size": 11.6}}}, {"quantity": "the O 1s shift of the most changed O within 4 Å at charge −1 (with two electrons trapped on metals), with the hole, in eV", "methods_and_checks": ["Plane-wave PAW DFT in VASP 6.6.1, with the potentials In_d, Ga_d_GW, Zn, O and H, at 450 eV, in a periodic amorphous cell of about 72 metal atoms, made self-consistent at the one k-point (¼, ¼, ¼). Each run begins with a rough one in PBEsol, which in a charged cell gives a BRMIX warning, as it starts from neutral atoms. Every run is a single point at a structure that r²SCAN relaxed in our DFT code, in a cell that a learned potential had quenched. A defect's structure is a minimum from a search about one site. It needn't be the lowest there, nor its charge the stable one. The cell has one defect for about 100 O, and a uniform background cancels any charge. Its O are matched to the perfect film's by the least movement, which also names any vacant site, and a distance from the defect is from the nearest of that site and its H. r²SCAN and LAK are meta-GGAs, and HSE06 is a screened hybrid. A shift is a core electron's binding energy, as XPS sees it, less its element's mean in the perfect cell. An initial-state shift has no hole, and is that of the depth of r²SCAN's 1s level, for the metals too. A shift with the hole comes from the cost in total energy of taking an electron from one atom's O 1s, In 3d, Ga 2p or Zn 2p shell and out of the cell, while the valence electrons relax, without spin, and the atoms and the other core electrons are held. That cost less the 1s level's depth is set against its mean over eight O, or two atoms of that metal, drawn at random from the perfect cell, and the difference is added to the initial-state shift. A defect's cell is aligned with the perfect one on the levels of the half of the atoms that lie furthest from the defect. The atoms described are any hydroxyl's O, the nearest metal to any H on metal and, where electrons are trapped, the nearby metal or pair of metals whose spheres gain most s electrons in r²SCAN. Beside an H, those must also match the metals that hold the electrons in our DFT code. If that leaves no O or no metal, the most changed one is added, which is that within 4 Å whose 1s level the defect moves most, up or down. In, Ga and Zn count as bonded to O within 2.65, 2.35 and 2.5 Å, and to H within 2.45, 2.2 and 2.25, and H to O within 1.3. An initial-state shift can have the wrong sign beside a defect: in our first 450 or so defects, r²SCAN's hole added 0.4 to 1.0 eV at a hydroxyl, and took 0.3 to 1.0 eV from a metal with trapped electrons, 0.2 ± 0.1 from a hydride's metal and 0.1 ± 0.2 from an O beside a vacancy. Beside a charged defect that was alone, with no free carriers, the shifts would be roughly 0.2 eV higher for each positive charge and lower for each negative one, which can be 100% of them, and that isn't added. The few drawn atoms leave the zero of the shifts with a hole unsure by about 0.04 eV, or 8% of a shift of 0.5 eV. In five defects' cells, a cutoff of 600 eV or four k-points moved r²SCAN's shifts by at most 0.01 eV, or 2% of their mean size. Between gases, such shifts were within about 5% of those of PySCF with all electrons, though each metal had only two or three gases. No larger cell was tried, and no second code has repeated a film. Against hydroxyls' measured O 1s shifts in eight crystalline hydroxides and oxyhydroxides, r²SCAN's were 14% (0.16 eV) off on average, mostly too small, which passes our bar of 25%. LAK's and HSE06's were 12% off. In amorphous InGaZnO₄, ZnGa₂O₄ and ZnAl₂O₄, seven separations of O 1s from a metal's line, less the same in that metal's own oxide, were 92% (0.23 eV) off in r²SCAN, which misses that bar, though the sources themselves scatter by 0.1 to 0.3 eV. The shifts of metal–metal bonds in GaSe and InSe had the right sign and were 33% too small, but are too few for a test. No shift at a vacancy or a hydride was checked."], "members": [{"member": "cell 1, site 158, O 146 (Ga2Zn)", "note": "Its form lies over another that a wider search found at its site. Its form is of a sort that in HSE06 is almost never as stable as charge +1, except in Ga-rich films with no In.", "r²SCAN": -0.59, "LAK": -0.66, "HSE06": -0.63}, {"member": "cell 1, site 78, O 101 (Ga2Zn)", "note": "Its form is of a sort that in HSE06 is almost never as stable as charge +1, except in Ga-rich films with no In.", "r²SCAN": 0.26, "LAK": 0.27, "HSE06": 0.26}, {"member": "cell 1, site 95, O 149 (Ga2)", "note": "Its form lies over another that a wider search found at its site. Its form is of a sort that in HSE06 is almost never as stable as charge +1, except in Ga-rich films with no In.", "r²SCAN": -0.71, "LAK": -0.7, "HSE06": -0.76}, {"member": "cell 2, site 112, O 86 (InGa2)", "note": "Its form leaves a lasting rearrangement of the film. Its form is of a sort that in HSE06 is almost never as stable as charge +1, except in Ga-rich films with no In.", "r²SCAN": -0.16, "LAK": -0.17, "HSE06": -0.17}, {"member": "cell 2, site 164, O 137 (InGa2)", "note": "Its form is shallow in r²SCAN, and may ionise in a larger cell. Its form is of a sort that in HSE06 is almost never as stable as charge +1, except in Ga-rich films with no In.", "r²SCAN": -0.41, "LAK": -0.4, "HSE06": -0.42}, {"member": "cell 2, site 75, O 126 (Ga3)", "note": "Its form is of a sort that in HSE06 is almost never as stable as charge +1, except in Ga-rich films with no In.", "r²SCAN": -0.44, "LAK": -0.46, "HSE06": -0.46}, {"member": "cell 3, site 107, O 135 (Ga2Zn)", "note": "Its form is of a sort that in HSE06 is almost never as stable as charge +1, except in Ga-rich films with no In.", "r²SCAN": -0.79, "LAK": -0.81, "HSE06": -0.82}, {"member": "cell 3, site 129, O 86 (Ga4)", "note": "Its form is of a sort that in HSE06 is almost never as stable as charge +1, except in Ga-rich films with no In.", "r²SCAN": -0.57, "LAK": -0.59, "HSE06": -0.61}, {"member": "cell 3, site 134, O 104 (Ga3Zn)", "note": "Its form is shallow in r²SCAN, and may ionise in a larger cell. Its form lies over another that a wider search found at its site. Its form is of a sort that in HSE06 is almost never as stable as charge +1, except in Ga-rich films with no In.", "r²SCAN": 0.47, "LAK": 0.47, "HSE06": 0.5}, {"member": "cell 4, site 108, O 80 (Ga3)", "note": "Its form is of a sort that in HSE06 is almost never as stable as charge +1, except in Ga-rich films with no In.", "r²SCAN": 0.62, "LAK": 0.66, "HSE06": 0.66}, {"member": "cell 4, site 112, O 106 (In2Ga)", "note": "Its form is of a sort that in HSE06 is almost never as stable as charge +1, except in Ga-rich films with no In.", "r²SCAN": -0.76, "LAK": -0.8, "HSE06": -0.74}, {"member": "cell 4, site 149, O 92 (InGa2)", "note": "Its form leaves a lasting rearrangement of the film. Its form is of a sort that in HSE06 is almost never as stable as charge +1, except in Ga-rich films with no In.", "r²SCAN": -0.49, "LAK": -0.51, "HSE06": -0.48}, {"member": "cell 5, site 133, O 165 (Ga2Zn2)", "note": "Its form is shallow in r²SCAN, and may ionise in a larger cell. Its form lies over another that a wider search found at its site. Its form is of a sort that in HSE06 is almost never as stable as charge +1, except in Ga-rich films with no In.", "r²SCAN": -0.15, "LAK": -0.19, "HSE06": -0.16}, {"member": "cell 5, site 136, O 80 (Ga3)", "note": "Its form lies over another that a wider search found at its site. Its form is of a sort that in HSE06 is almost never as stable as charge +1, except in Ga-rich films with no In.", "r²SCAN": 0.01, "LAK": 0.01, "HSE06": 0.01}, {"member": "cell 5, site 85, O 170 (InGa2Zn)", "note": "Its form lies over another that a wider search found at its site. Its form is of a sort that in HSE06 is almost never as stable as charge +1, except in Ga-rich films with no In.", "r²SCAN": -0.04, "LAK": -0.05, "HSE06": -0.05}, {"member": "cell 6, site 131, O 159 (Ga2Zn)", "note": "Its form is shallow in r²SCAN, and may ionise in a larger cell. Its form leaves a lasting rearrangement of the film. Its form is of a sort that in HSE06 is almost never as stable as charge +1, except in Ga-rich films with no In.", "r²SCAN": -0.3, "LAK": -0.34, "HSE06": -0.36}, {"member": "cell 6, site 136, O 104 (InGaZn2)", "note": "Its form is of a sort that in HSE06 is almost never as stable as charge +1, except in Ga-rich films with no In.", "r²SCAN": -0.76, "LAK": -0.81, "HSE06": -0.82}, {"member": "cell 6, site 145, O 123 (Ga3)", "note": "Its form lies over another that a wider search found at its site. Its form is of a sort that in HSE06 is almost never as stable as charge +1, except in Ga-rich films with no In.", "r²SCAN": 0.15, "LAK": 0.12, "HSE06": 0.16}, {"member": "cell 6, site 145, from a later search, O 117 (Ga2)", "note": "Its form is of a sort that in HSE06 is almost never as stable as charge +1, except in Ga-rich films with no In.", "r²SCAN": -1.24, "LAK": -1.24, "HSE06": -1.3}, {"member": "cell 7, site 161, O 102 (Ga3Zn)", "note": "Its form leaves a lasting rearrangement of the film. Its form lies over another that a wider search found at its site. Its form is of a sort that in HSE06 is almost never as stable as charge +1, except in Ga-rich films with no In.", "r²SCAN": 0.92, "LAK": 0.93, "HSE06": 0.94}, {"member": "cell 7, site 170, O 79 (Ga2Zn)", "note": "Its form lies over another that a wider search found at its site. Its form is of a sort that in HSE06 is almost never as stable as charge +1, except in Ga-rich films with no In.", "r²SCAN": -0.51, "LAK": -0.55, "HSE06": -0.56}, {"member": "cell 7, site 89, O 131 (InGa2)", "note": "Its form lies over another that a wider search found at its site. Its form is of a sort that in HSE06 is almost never as stable as charge +1, except in Ga-rich films with no In.", "r²SCAN": -0.56, "LAK": -0.56, "HSE06": -0.57}, {"member": "cell 8, site 169, O 83 (In2Ga)", "note": "Its form is shallow in r²SCAN, and may ionise in a larger cell. Its form lies over another that a wider search found at its site. Its form is of a sort that in HSE06 is almost never as stable as charge +1, except in Ga-rich films with no In.", "r²SCAN": -0.88, "LAK": -0.9, "HSE06": -0.9}, {"member": "cell 8, site 73, O 80 (InGa2)", "note": "Its form is shallow in r²SCAN, and may ionise in a larger cell. Its form lies over another that a wider search found at its site. Its form is of a sort that in HSE06 is almost never as stable as charge +1, except in Ga-rich films with no In.", "r²SCAN": -0.84, "LAK": -0.87, "HSE06": -0.89}, {"member": "cell 8, site 73, from a later search, O 128 (InGa2)", "note": "Its form is of a sort that in HSE06 is almost never as stable as charge +1, except in Ga-rich films with no In.", "r²SCAN": -0.28, "LAK": -0.29, "HSE06": -0.26}, {"member": "cell 8, site 91, O 74 (InGaZn)", "note": "Its form lies over another that a wider search found at its site. Its form is of a sort that in HSE06 is almost never as stable as charge +1, except in Ga-rich films with no In.", "r²SCAN": -0.72, "LAK": -0.77, "HSE06": -0.74}], "agreement": {"margin": 0.05, "all methods": {"on_each_member's_sign": {"agree": 24, "disagree": 0, "too_close_to_tell": 2}, "on_each_pair's_order": {"agree": 301, "disagree": 0, "too_close_to_tell": 24}}, "LAK against r²SCAN": {"on_each_member's_sign": {"agree": 24, "disagree": 0, "too_close_to_tell": 2}, "on_each_pair's_order": {"agree": 301, "disagree": 0, "too_close_to_tell": 24}, "mean_difference": -0.0169, "mean_absolute_difference_as_percent_of_the_mean_size": 4.4, "mean_absolute_difference_in_changes_between_members_as_percent_of_their_mean_size": 4.9}, "HSE06 against r²SCAN": {"on_each_member's_sign": {"agree": 24, "disagree": 0, "too_close_to_tell": 2}, "on_each_pair's_order": {"agree": 304, "disagree": 0, "too_close_to_tell": 21}, "mean_difference": -0.0154, "mean_absolute_difference_as_percent_of_the_mean_size": 5.1, "mean_absolute_difference_in_changes_between_members_as_percent_of_their_mean_size": 6.0}}}, {"quantity": "the O 1s shift of the most changed O within 4 Å at charge +1, with the hole, in eV", "methods_and_checks": ["Plane-wave PAW DFT in VASP 6.6.1, with the potentials In_d, Ga_d_GW, Zn, O and H, at 450 eV, in a periodic amorphous cell of about 72 metal atoms, made self-consistent at the one k-point (¼, ¼, ¼). Each run begins with a rough one in PBEsol, which in a charged cell gives a BRMIX warning, as it starts from neutral atoms. Every run is a single point at a structure that r²SCAN relaxed in our DFT code, in a cell that a learned potential had quenched. A defect's structure is a minimum from a search about one site. It needn't be the lowest there, nor its charge the stable one. The cell has one defect for about 100 O, and a uniform background cancels any charge. Its O are matched to the perfect film's by the least movement, which also names any vacant site, and a distance from the defect is from the nearest of that site and its H. r²SCAN and LAK are meta-GGAs, and HSE06 is a screened hybrid. A shift is a core electron's binding energy, as XPS sees it, less its element's mean in the perfect cell. An initial-state shift has no hole, and is that of the depth of r²SCAN's 1s level, for the metals too. A shift with the hole comes from the cost in total energy of taking an electron from one atom's O 1s, In 3d, Ga 2p or Zn 2p shell and out of the cell, while the valence electrons relax, without spin, and the atoms and the other core electrons are held. That cost less the 1s level's depth is set against its mean over eight O, or two atoms of that metal, drawn at random from the perfect cell, and the difference is added to the initial-state shift. A defect's cell is aligned with the perfect one on the levels of the half of the atoms that lie furthest from the defect. The atoms described are any hydroxyl's O, the nearest metal to any H on metal and, where electrons are trapped, the nearby metal or pair of metals whose spheres gain most s electrons in r²SCAN. Beside an H, those must also match the metals that hold the electrons in our DFT code. If that leaves no O or no metal, the most changed one is added, which is that within 4 Å whose 1s level the defect moves most, up or down. In, Ga and Zn count as bonded to O within 2.65, 2.35 and 2.5 Å, and to H within 2.45, 2.2 and 2.25, and H to O within 1.3. An initial-state shift can have the wrong sign beside a defect: in our first 450 or so defects, r²SCAN's hole added 0.4 to 1.0 eV at a hydroxyl, and took 0.3 to 1.0 eV from a metal with trapped electrons, 0.2 ± 0.1 from a hydride's metal and 0.1 ± 0.2 from an O beside a vacancy. Beside a charged defect that was alone, with no free carriers, the shifts would be roughly 0.2 eV higher for each positive charge and lower for each negative one, which can be 100% of them, and that isn't added. The few drawn atoms leave the zero of the shifts with a hole unsure by about 0.04 eV, or 8% of a shift of 0.5 eV. In five defects' cells, a cutoff of 600 eV or four k-points moved r²SCAN's shifts by at most 0.01 eV, or 2% of their mean size. Between gases, such shifts were within about 5% of those of PySCF with all electrons, though each metal had only two or three gases. No larger cell was tried, and no second code has repeated a film. Against hydroxyls' measured O 1s shifts in eight crystalline hydroxides and oxyhydroxides, r²SCAN's were 14% (0.16 eV) off on average, mostly too small, which passes our bar of 25%. LAK's and HSE06's were 12% off. In amorphous InGaZnO₄, ZnGa₂O₄ and ZnAl₂O₄, seven separations of O 1s from a metal's line, less the same in that metal's own oxide, were 92% (0.23 eV) off in r²SCAN, which misses that bar, though the sources themselves scatter by 0.1 to 0.3 eV. The shifts of metal–metal bonds in GaSe and InSe had the right sign and were 33% too small, but are too few for a test. No shift at a vacancy or a hydride was checked."], "members": [{"member": "cell 1, site 158, O 162 (Ga4)", "r²SCAN": 0.22, "LAK": 0.2, "HSE06": 0.22}, {"member": "cell 1, site 78, O 143 (Ga2Zn)", "note": "Its form leaves a lasting rearrangement of the film.", "r²SCAN": 0.35, "LAK": 0.34, "HSE06": 0.34}, {"member": "cell 1, site 95, O 152 (Ga3)", "r²SCAN": 0.54, "LAK": 0.52, "HSE06": 0.54}, {"member": "cell 2, site 112, O 98 (Ga3Zn)", "r²SCAN": 1.0, "LAK": 1.0, "HSE06": 1.04}, {"member": "cell 2, site 164, O 103 (Ga2Zn)", "r²SCAN": -0.26, "LAK": -0.28, "HSE06": -0.29}, {"member": "cell 2, site 75, O 101 (In2Ga2)", "r²SCAN": 0.7, "LAK": 0.7, "HSE06": 0.73}, {"member": "cell 3, site 107, O 112 (Ga3)", "r²SCAN": 1.03, "LAK": 1.04, "HSE06": 1.08}, {"member": "cell 3, site 129, O 116 (Ga3)", "r²SCAN": 0.17, "LAK": 0.18, "HSE06": 0.18}, {"member": "cell 3, site 134, O 76 (GaZn2)", "r²SCAN": -0.44, "LAK": -0.47, "HSE06": -0.48}, {"member": "cell 4, site 108, O 80 (Ga3)", "r²SCAN": 0.74, "LAK": 0.8, "HSE06": 0.78}, {"member": "cell 4, site 112, O 134 (Ga2Zn)", "r²SCAN": -0.44, "LAK": -0.44, "HSE06": -0.45}, {"member": "cell 4, site 149, O 92 (In2Ga2)", "r²SCAN": 0.3, "LAK": 0.31, "HSE06": 0.34}, {"member": "cell 5, site 133, O 159 (Ga3)", "r²SCAN": 0.67, "LAK": 0.7, "HSE06": 0.69}, {"member": "cell 5, site 136, O 101 (In2Ga)", "r²SCAN": 0.21, "LAK": 0.25, "HSE06": 0.24}, {"member": "cell 5, site 85, O 148 (InGa2)", "r²SCAN": 0.67, "LAK": 0.7, "HSE06": 0.71}, {"member": "cell 6, site 131, O 102 (Ga3)", "r²SCAN": 0.65, "LAK": 0.66, "HSE06": 0.69}, {"member": "cell 6, site 136, O 85 (InGaZn)", "r²SCAN": -0.53, "LAK": -0.55, "HSE06": -0.54}, {"member": "cell 6, site 145, O 164 (Ga3)", "r²SCAN": 0.51, "LAK": 0.51, "HSE06": 0.53}, {"member": "cell 7, site 161, O 119 (InGa3)", "r²SCAN": 0.87, "LAK": 0.89, "HSE06": 0.9}, {"member": "cell 7, site 170, O 158 (InGaZn)", "r²SCAN": -0.31, "LAK": -0.3, "HSE06": -0.32}, {"member": "cell 7, site 89, O 131 (InGa3)", "r²SCAN": 0.78, "LAK": 0.82, "HSE06": 0.8}, {"member": "cell 8, site 169, O 125 (InGa2Zn)", "r²SCAN": 0.78, "LAK": 0.82, "HSE06": 0.79}, {"member": "cell 8, site 73, O 131 (Ga3)", "r²SCAN": 0.47, "LAK": 0.49, "HSE06": 0.5}, {"member": "cell 8, site 91, O 159 (Ga3)", "r²SCAN": 0.26, "LAK": 0.28, "HSE06": 0.27}], "agreement": {"margin": 0.05, "all methods": {"on_each_member's_sign": {"agree": 24, "disagree": 0}, "on_each_pair's_order": {"agree": 253, "disagree": 0, "too_close_to_tell": 23}}, "LAK against r²SCAN": {"on_each_member's_sign": {"agree": 24, "disagree": 0}, "on_each_pair's_order": {"agree": 253, "disagree": 0, "too_close_to_tell": 23}, "mean_difference": 0.00958, "mean_absolute_difference_as_percent_of_the_mean_size": 3.6, "mean_absolute_difference_in_changes_between_members_as_percent_of_their_mean_size": 5.0}, "HSE06 against r²SCAN": {"on_each_member's_sign": {"agree": 24, "disagree": 0}, "on_each_pair's_order": {"agree": 253, "disagree": 0, "too_close_to_tell": 23}, "mean_difference": 0.0146, "mean_absolute_difference_as_percent_of_the_mean_size": 4.4, "mean_absolute_difference_in_changes_between_members_as_percent_of_their_mean_size": 5.2}}}, {"quantity": "the Zn 2p shift of the nearest metal to an H on metal at charge +1, with the hole, in eV", "methods_and_checks": ["Plane-wave PAW DFT in VASP 6.6.1, with the potentials In_d, Ga_d_GW, Zn, O and H, at 450 eV, in a periodic amorphous cell of about 72 metal atoms, made self-consistent at the one k-point (¼, ¼, ¼). Each run begins with a rough one in PBEsol, which in a charged cell gives a BRMIX warning, as it starts from neutral atoms. Every run is a single point at a structure that r²SCAN relaxed in our DFT code, in a cell that a learned potential had quenched. A defect's structure is a minimum from a search about one site. It needn't be the lowest there, nor its charge the stable one. The cell has one defect for about 100 O, and a uniform background cancels any charge. Its O are matched to the perfect film's by the least movement, which also names any vacant site, and a distance from the defect is from the nearest of that site and its H. r²SCAN and LAK are meta-GGAs, and HSE06 is a screened hybrid. A shift is a core electron's binding energy, as XPS sees it, less its element's mean in the perfect cell. An initial-state shift has no hole, and is that of the depth of r²SCAN's 1s level, for the metals too. A shift with the hole comes from the cost in total energy of taking an electron from one atom's O 1s, In 3d, Ga 2p or Zn 2p shell and out of the cell, while the valence electrons relax, without spin, and the atoms and the other core electrons are held. That cost less the 1s level's depth is set against its mean over eight O, or two atoms of that metal, drawn at random from the perfect cell, and the difference is added to the initial-state shift. A defect's cell is aligned with the perfect one on the levels of the half of the atoms that lie furthest from the defect. The atoms described are any hydroxyl's O, the nearest metal to any H on metal and, where electrons are trapped, the nearby metal or pair of metals whose spheres gain most s electrons in r²SCAN. Beside an H, those must also match the metals that hold the electrons in our DFT code. If that leaves no O or no metal, the most changed one is added, which is that within 4 Å whose 1s level the defect moves most, up or down. In, Ga and Zn count as bonded to O within 2.65, 2.35 and 2.5 Å, and to H within 2.45, 2.2 and 2.25, and H to O within 1.3. An initial-state shift can have the wrong sign beside a defect: in our first 450 or so defects, r²SCAN's hole added 0.4 to 1.0 eV at a hydroxyl, and took 0.3 to 1.0 eV from a metal with trapped electrons, 0.2 ± 0.1 from a hydride's metal and 0.1 ± 0.2 from an O beside a vacancy. Beside a charged defect that was alone, with no free carriers, the shifts would be roughly 0.2 eV higher for each positive charge and lower for each negative one, which can be 100% of them, and that isn't added. The few drawn atoms leave the zero of the shifts with a hole unsure by about 0.04 eV, or 8% of a shift of 0.5 eV. In five defects' cells, a cutoff of 600 eV or four k-points moved r²SCAN's shifts by at most 0.01 eV, or 2% of their mean size. Between gases, such shifts were within about 5% of those of PySCF with all electrons, though each metal had only two or three gases. No larger cell was tried, and no second code has repeated a film. Against hydroxyls' measured O 1s shifts in eight crystalline hydroxides and oxyhydroxides, r²SCAN's were 14% (0.16 eV) off on average, mostly too small, which passes our bar of 25%. LAK's and HSE06's were 12% off. In amorphous InGaZnO₄, ZnGa₂O₄ and ZnAl₂O₄, seven separations of O 1s from a metal's line, less the same in that metal's own oxide, were 92% (0.23 eV) off in r²SCAN, which misses that bar, though the sources themselves scatter by 0.1 to 0.3 eV. The shifts of metal–metal bonds in GaSe and InSe had the right sign and were 33% too small, but are too few for a test. No shift at a vacancy or a hydride was checked."], "members": [{"member": "cell 1, site 78, Zn 65 (3 O and 1 H)", "note": "Its form leaves a lasting rearrangement of the film.", "r²SCAN": 0.17, "LAK": 0.11, "HSE06": 0.16}, {"member": "cell 4, site 112, Zn 69 (3 O and 1 H)", "r²SCAN": 0.21, "LAK": 0.2, "HSE06": 0.22}, {"member": "cell 7, site 161, Zn 62 (3 O and 1 H)", "r²SCAN": 0.56, "LAK": 0.54, "HSE06": 0.56}], "agreement": {"margin": 0.05, "all methods": {"on_each_member's_sign": {"agree": 3, "disagree": 0}, "on_each_pair's_order": {"agree": 2, "disagree": 0, "too_close_to_tell": 1}}, "LAK against r²SCAN": {"on_each_member's_sign": {"agree": 3, "disagree": 0}, "on_each_pair's_order": {"agree": 2, "disagree": 0, "too_close_to_tell": 1}, "mean_difference": -0.03, "mean_absolute_difference_as_percent_of_the_mean_size": 9.6, "mean_absolute_difference_in_changes_between_members_as_percent_of_their_mean_size": 12.8}, "HSE06 against r²SCAN": {"on_each_member's_sign": {"agree": 3, "disagree": 0}, "on_each_pair's_order": {"agree": 2, "disagree": 0, "too_close_to_tell": 1}, "mean_difference": 0.0, "mean_absolute_difference_as_percent_of_the_mean_size": 2.1, "mean_absolute_difference_in_changes_between_members_as_percent_of_their_mean_size": 5.1}}}, {"quantity": "the Zn 2p shift of a metal with a share of the trapped electrons at charge −1 (with two electrons trapped on metals), with the hole, in eV", "methods_and_checks": ["Plane-wave PAW DFT in VASP 6.6.1, with the potentials In_d, Ga_d_GW, Zn, O and H, at 450 eV, in a periodic amorphous cell of about 72 metal atoms, made self-consistent at the one k-point (¼, ¼, ¼). Each run begins with a rough one in PBEsol, which in a charged cell gives a BRMIX warning, as it starts from neutral atoms. Every run is a single point at a structure that r²SCAN relaxed in our DFT code, in a cell that a learned potential had quenched. A defect's structure is a minimum from a search about one site. It needn't be the lowest there, nor its charge the stable one. The cell has one defect for about 100 O, and a uniform background cancels any charge. Its O are matched to the perfect film's by the least movement, which also names any vacant site, and a distance from the defect is from the nearest of that site and its H. r²SCAN and LAK are meta-GGAs, and HSE06 is a screened hybrid. A shift is a core electron's binding energy, as XPS sees it, less its element's mean in the perfect cell. An initial-state shift has no hole, and is that of the depth of r²SCAN's 1s level, for the metals too. A shift with the hole comes from the cost in total energy of taking an electron from one atom's O 1s, In 3d, Ga 2p or Zn 2p shell and out of the cell, while the valence electrons relax, without spin, and the atoms and the other core electrons are held. That cost less the 1s level's depth is set against its mean over eight O, or two atoms of that metal, drawn at random from the perfect cell, and the difference is added to the initial-state shift. A defect's cell is aligned with the perfect one on the levels of the half of the atoms that lie furthest from the defect. The atoms described are any hydroxyl's O, the nearest metal to any H on metal and, where electrons are trapped, the nearby metal or pair of metals whose spheres gain most s electrons in r²SCAN. Beside an H, those must also match the metals that hold the electrons in our DFT code. If that leaves no O or no metal, the most changed one is added, which is that within 4 Å whose 1s level the defect moves most, up or down. In, Ga and Zn count as bonded to O within 2.65, 2.35 and 2.5 Å, and to H within 2.45, 2.2 and 2.25, and H to O within 1.3. An initial-state shift can have the wrong sign beside a defect: in our first 450 or so defects, r²SCAN's hole added 0.4 to 1.0 eV at a hydroxyl, and took 0.3 to 1.0 eV from a metal with trapped electrons, 0.2 ± 0.1 from a hydride's metal and 0.1 ± 0.2 from an O beside a vacancy. Beside a charged defect that was alone, with no free carriers, the shifts would be roughly 0.2 eV higher for each positive charge and lower for each negative one, which can be 100% of them, and that isn't added. The few drawn atoms leave the zero of the shifts with a hole unsure by about 0.04 eV, or 8% of a shift of 0.5 eV. In five defects' cells, a cutoff of 600 eV or four k-points moved r²SCAN's shifts by at most 0.01 eV, or 2% of their mean size. Between gases, such shifts were within about 5% of those of PySCF with all electrons, though each metal had only two or three gases. No larger cell was tried, and no second code has repeated a film. Against hydroxyls' measured O 1s shifts in eight crystalline hydroxides and oxyhydroxides, r²SCAN's were 14% (0.16 eV) off on average, mostly too small, which passes our bar of 25%. LAK's and HSE06's were 12% off. In amorphous InGaZnO₄, ZnGa₂O₄ and ZnAl₂O₄, seven separations of O 1s from a metal's line, less the same in that metal's own oxide, were 92% (0.23 eV) off in r²SCAN, which misses that bar, though the sources themselves scatter by 0.1 to 0.3 eV. The shifts of metal–metal bonds in GaSe and InSe had the right sign and were 33% too small, but are too few for a test. No shift at a vacancy or a hydride was checked."], "members": [{"member": "cell 2, site 164, Zn 71 (4 O)", "note": "Its form is shallow in r²SCAN, and may ionise in a larger cell. Its form is of a sort that in HSE06 is almost never as stable as charge +1, except in Ga-rich films with no In.", "r²SCAN": -0.51, "LAK": -0.57, "HSE06": -0.59}, {"member": "cell 4, site 112, Zn 69 (2 O and 1 H)", "note": "Its form is of a sort that in HSE06 is almost never as stable as charge +1, except in Ga-rich films with no In.", "r²SCAN": 0.4, "LAK": 0.38, "HSE06": 0.39}, {"member": "cell 7, site 161, Zn 66 (3 O)", "note": "Its form leaves a lasting rearrangement of the film. Its form lies over another that a wider search found at its site. Its form is of a sort that in HSE06 is almost never as stable as charge +1, except in Ga-rich films with no In.", "r²SCAN": -0.04, "LAK": -0.1, "HSE06": -0.11}, {"member": "cell 8, site 91, Zn 63 (3 O)", "note": "Its form lies over another that a wider search found at its site. Its form is of a sort that in HSE06 is almost never as stable as charge +1, except in Ga-rich films with no In.", "r²SCAN": -0.02, "LAK": -0.05, "HSE06": -0.06}], "agreement": {"margin": 0.05, "all methods": {"on_each_member's_sign": {"agree": 2, "disagree": 0, "too_close_to_tell": 2}, "on_each_pair's_order": {"agree": 5, "disagree": 0, "too_close_to_tell": 1}}, "LAK against r²SCAN": {"on_each_member's_sign": {"agree": 2, "disagree": 0, "too_close_to_tell": 2}, "on_each_pair's_order": {"agree": 5, "disagree": 0, "too_close_to_tell": 1}, "mean_difference": -0.0425, "mean_absolute_difference_as_percent_of_the_mean_size": 17.5, "mean_absolute_difference_in_changes_between_members_as_percent_of_their_mean_size": 5.5}, "HSE06 against r²SCAN": {"on_each_member's_sign": {"agree": 2, "disagree": 0, "too_close_to_tell": 2}, "on_each_pair's_order": {"agree": 5, "disagree": 0, "too_close_to_tell": 1}, "mean_difference": -0.05, "mean_absolute_difference_as_percent_of_the_mean_size": 20.6, "mean_absolute_difference_in_changes_between_members_as_percent_of_their_mean_size": 8.7}}}, {"quantity": "the Zn 2p shift of the nearest metal to an H on metal at charge −1 (with two electrons trapped on metals), with the hole, in eV", "methods_and_checks": ["Plane-wave PAW DFT in VASP 6.6.1, with the potentials In_d, Ga_d_GW, Zn, O and H, at 450 eV, in a periodic amorphous cell of about 72 metal atoms, made self-consistent at the one k-point (¼, ¼, ¼). Each run begins with a rough one in PBEsol, which in a charged cell gives a BRMIX warning, as it starts from neutral atoms. Every run is a single point at a structure that r²SCAN relaxed in our DFT code, in a cell that a learned potential had quenched. A defect's structure is a minimum from a search about one site. It needn't be the lowest there, nor its charge the stable one. The cell has one defect for about 100 O, and a uniform background cancels any charge. Its O are matched to the perfect film's by the least movement, which also names any vacant site, and a distance from the defect is from the nearest of that site and its H. r²SCAN and LAK are meta-GGAs, and HSE06 is a screened hybrid. A shift is a core electron's binding energy, as XPS sees it, less its element's mean in the perfect cell. An initial-state shift has no hole, and is that of the depth of r²SCAN's 1s level, for the metals too. A shift with the hole comes from the cost in total energy of taking an electron from one atom's O 1s, In 3d, Ga 2p or Zn 2p shell and out of the cell, while the valence electrons relax, without spin, and the atoms and the other core electrons are held. That cost less the 1s level's depth is set against its mean over eight O, or two atoms of that metal, drawn at random from the perfect cell, and the difference is added to the initial-state shift. A defect's cell is aligned with the perfect one on the levels of the half of the atoms that lie furthest from the defect. The atoms described are any hydroxyl's O, the nearest metal to any H on metal and, where electrons are trapped, the nearby metal or pair of metals whose spheres gain most s electrons in r²SCAN. Beside an H, those must also match the metals that hold the electrons in our DFT code. If that leaves no O or no metal, the most changed one is added, which is that within 4 Å whose 1s level the defect moves most, up or down. In, Ga and Zn count as bonded to O within 2.65, 2.35 and 2.5 Å, and to H within 2.45, 2.2 and 2.25, and H to O within 1.3. An initial-state shift can have the wrong sign beside a defect: in our first 450 or so defects, r²SCAN's hole added 0.4 to 1.0 eV at a hydroxyl, and took 0.3 to 1.0 eV from a metal with trapped electrons, 0.2 ± 0.1 from a hydride's metal and 0.1 ± 0.2 from an O beside a vacancy. Beside a charged defect that was alone, with no free carriers, the shifts would be roughly 0.2 eV higher for each positive charge and lower for each negative one, which can be 100% of them, and that isn't added. The few drawn atoms leave the zero of the shifts with a hole unsure by about 0.04 eV, or 8% of a shift of 0.5 eV. In five defects' cells, a cutoff of 600 eV or four k-points moved r²SCAN's shifts by at most 0.01 eV, or 2% of their mean size. Between gases, such shifts were within about 5% of those of PySCF with all electrons, though each metal had only two or three gases. No larger cell was tried, and no second code has repeated a film. Against hydroxyls' measured O 1s shifts in eight crystalline hydroxides and oxyhydroxides, r²SCAN's were 14% (0.16 eV) off on average, mostly too small, which passes our bar of 25%. LAK's and HSE06's were 12% off. In amorphous InGaZnO₄, ZnGa₂O₄ and ZnAl₂O₄, seven separations of O 1s from a metal's line, less the same in that metal's own oxide, were 92% (0.23 eV) off in r²SCAN, which misses that bar, though the sources themselves scatter by 0.1 to 0.3 eV. The shifts of metal–metal bonds in GaSe and InSe had the right sign and were 33% too small, but are too few for a test. No shift at a vacancy or a hydride was checked."], "members": [{"member": "cell 3, site 134, Zn 64 (4 O and 1 H)", "note": "Its form is shallow in r²SCAN, and may ionise in a larger cell. Its form lies over another that a wider search found at its site. Its form is of a sort that in HSE06 is almost never as stable as charge +1, except in Ga-rich films with no In.", "r²SCAN": 0.51, "LAK": 0.55, "HSE06": 0.49}, {"member": "cell 4, site 108, Zn 63 (3 O and 1 H)", "note": "Its form is of a sort that in HSE06 is almost never as stable as charge +1, except in Ga-rich films with no In.", "r²SCAN": 0.22, "LAK": 0.2, "HSE06": 0.22}, {"member": "cell 5, site 133, Zn 60 (4 O and 1 H)", "note": "Its form is shallow in r²SCAN, and may ionise in a larger cell. Its form lies over another that a wider search found at its site. Its form is of a sort that in HSE06 is almost never as stable as charge +1, except in Ga-rich films with no In.", "r²SCAN": -0.11, "LAK": -0.15, "HSE06": -0.13}, {"member": "cell 6, site 136, Zn 71 (3 O and 1 H)", "note": "Its form is of a sort that in HSE06 is almost never as stable as charge +1, except in Ga-rich films with no In.", "r²SCAN": -0.18, "LAK": -0.22, "HSE06": -0.2}, {"member": "cell 7, site 161, Zn 62 (3 O and 1 H)", "note": "Its form leaves a lasting rearrangement of the film. Its form lies over another that a wider search found at its site. Its form is of a sort that in HSE06 is almost never as stable as charge +1, except in Ga-rich films with no In.", "r²SCAN": 0.28, "LAK": 0.23, "HSE06": 0.23}, {"member": "cell 7, site 170, Zn 67 (4 O and 1 H)", "note": "Its form lies over another that a wider search found at its site. Its form is of a sort that in HSE06 is almost never as stable as charge +1, except in Ga-rich films with no In.", "r²SCAN": -0.61, "LAK": -0.65, "HSE06": -0.68}], "agreement": {"margin": 0.05, "all methods": {"on_each_member's_sign": {"agree": 6, "disagree": 0}, "on_each_pair's_order": {"agree": 14, "disagree": 0, "too_close_to_tell": 1}}, "LAK against r²SCAN": {"on_each_member's_sign": {"agree": 6, "disagree": 0}, "on_each_pair's_order": {"agree": 14, "disagree": 0, "too_close_to_tell": 1}, "mean_difference": -0.025, "mean_absolute_difference_as_percent_of_the_mean_size": 12.0, "mean_absolute_difference_in_changes_between_members_as_percent_of_their_mean_size": 7.0}, "HSE06 against r²SCAN": {"on_each_member's_sign": {"agree": 6, "disagree": 0}, "on_each_pair's_order": {"agree": 14, "disagree": 0, "too_close_to_tell": 1}, "mean_difference": -0.03, "mean_absolute_difference_as_percent_of_the_mean_size": 9.4, "mean_absolute_difference_in_changes_between_members_as_percent_of_their_mean_size": 6.0}}}]}